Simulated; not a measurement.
{"material": "Ni₂B on InAlAs₂(110)", "family": "metallic compounds on III–V and II–VI semiconductors", "design": {"semiconductor": "InAlAs2", "face": "(110)", "contact": "Ni2B"}, "name": "Ni₂B on InAlAs₂(110)", "semiconductor": "InAlAs2", "semiconductor_face": "(110)", "contact": "Ni2B", "contact_structure": "relaxed from COD 1511265", "contact_space_group": "I4/mcm", "spin": "none, so any magnetic order is left out", "terminating_element": null, "segregated_element": null, "method": "Periodic cells of alternating semiconductor and contact, each with two interfaces and its own orientation of the contact, which takes the strain. The learned potential PET-MAD chose each cell's endings and arrangement. Our DFT code then relaxed all but the semiconductor's middle in r²SCAN (PAW, 480 eV). A barrier joins r²SCAN's Fermi level to the bulk's HSE06 band edges through the electrostatic potential in that middle, with spin–orbit coupling in the valence edge. It and the interface energy are means of the cell's two interfaces. The interface energy is against the bulk semiconductor and the strained contact, whose strain energy is the learned potential's, at the chemical potentials given, and against the pure element for any added atoms. A relaxation has settled once its forces are under 0.12 eV/Å and the next step promises under 0.03 eV, or once they are under 0.35 eV/Å and two steps have gained under 0.03 eV.", "check_against_measurements": {"summary": "This method failed its comparison with measurements on such contacts. Against 47 published barriers of cleanly laid contacts on III–V crystals, nearly all pure metals and two on an antimony-covered face, it was 0.30 eV off (root mean square), and 0.19 eV too low on average. The difference between two contacts on one crystal was 0.22 eV off, which is worse than the 0.17 eV of predicting none, though the difference between two semiconductors under one metal did beat that. These compounds, the ordered alloys and interface energies are unchecked. So these values are this method's, and aren't known to be a real contact's.", "properties": {}}, "notes": ["arsenic's chemical potential is against its layers as r²SCAN relaxed them, which lie much further apart than in grey arsenic", "every interface is clean and at 0 K; the search lets the outer 3 to 4 Å of each crystal mix, which for a reactive metal can take up most or all of the contact, as that may be only 11 Å thick", "the search is short and can miss the lowest arrangement, and the barriers have no image lowering or band bending", "the k-mesh is shifted to leave out the zone's centre, so states at a band's very edge aren't sampled; a negative barrier means that the Fermi level lies in the band, and its size is rough", "VASP supplied the band edges' small steps from the k-mesh to the true extrema, and the spin–orbit shift", "InAlAs₂ is an ordered crystal, which stands for the alloy with equal parts"], "electron_barrier_eV": 0.48, "hole_barrier_eV": 0.88, "hse06_band_gap_eV": 1.36, "interface_energy_J_per_m2": 1.14, "values_are": "means over the cells", "cells_without_a_result": 0, "barrier_standard_error_eV": 0.07, "barrier_standard_error_is": "from the 0.14 eV by which such a contact's cells usually scatter", "chemical_potentials_against_the_elements_eV": {"In": -0.66, "Al": -0.66, "As": -0.33, "Ni": -0.22, "B": -0.43}, "cells": [{"contact_face": "(101)", "contact_strains_percent": [4.8, -2.4], "area_angstrom2": 98.1, "formula": "Al29As52B50In24Ni108", "electron_barrier_eV": 0.41, "hole_barrier_eV": 0.95, "interface_energy_J_per_m2": 1.08, "k_mesh": [4, 2, 1], "largest_force_eV_per_angstrom": 0.029, "relaxation_settled": true, "thickest_mixed_layer_angstrom": 0.0, "contact_atoms": 158, "contact_atoms_over_3.6_angstrom_from_the_semiconductors": 101, "structure_from_the_learned_potential": {"lattice_angstrom": [[8.311, 0.0, 0.0], [0.0, 11.803, 0.0], [2.893, -0.359, 40.953]], "species": ["Ni", "Ni", "Ni", "Ni", "Ni", "Ni", "Ni", "Ni", "Ni", "Ni", "Ni", "Ni", "B", "B", "B", "B", "B", "B", "Ni", "Ni", "Ni", "Ni", "Ni", "Ni", "B", "B", "Ni", "Ni", "Ni", "Ni", "B", "B", "Ni", "Ni", "Ni", "Ni", "Ni", "Ni", "Ni", "Ni", "As", "As", "Al", "Al", "Al", "Al", "As", "As", "As", "As", "As", "As", "In", "In", "In", "In", "Al", "Al", "Al", "Al", "As", "As", "As", "As", "As", "As", "As", "As", "In", "In", "In", "In", "Al", "As", "Al", "As", "Al", "As", "Al", "As", "As", "As", "As", "As", "In", "In", "In", "In", "Al", "As", "Al", "As", "Al", "As", "Al", "As", "As", "As", "As", "As", "In", "In", "In", "In", "Al", "As", "Al", "As", "Al", "As", "Al", "As", "As", "As", "As", "As", "In", "In", "In", "In", "Al", "Al", "Al", "Al", "As", "As", "As", "As", "As", "In", "In", "As", "As", "As", "In", "In", "As", "Al", "As", "Al", "Al", "Al", "As", "Al", "As", "Ni", "Ni", "Ni", "Ni", "Ni", "Ni", "Ni", "Ni", "Ni", "Ni", "Ni", "B", "B", "B", "B", "Ni", "Ni", "Ni", "Ni", "Ni", "Ni", "Ni", "B", "B", "B", "B", "B", "B", "Ni", "Ni", "Ni", "Ni", "Ni", "Ni", "Ni", "Ni", "Ni", "Ni", "Ni", "Ni", "B", "B", "B", "B", "B", "B", "Ni", "Ni", "Ni", "Ni", "Ni", "Ni", "Ni", "Ni", "Ni", "Ni", "Ni", "Ni", "B", "B", "B", "B", "B", "B", "Ni", "Ni", "Ni", "Ni", "Ni", "Ni", "Ni", "Ni", "Ni", "Ni", "Ni", "Ni", "B", "B", "B", "B", "B", "B", "Ni", "Ni", "Ni", "Ni", "Ni", "Ni", "Ni", "Ni", "Ni", "Ni", "Ni", "Ni", "B", "B", "B", "B", "B", "B", "Ni", "Ni", "Ni", "Ni", "Ni", "Ni", "Ni", "Ni", "Ni", "Ni", "Ni", "Ni", "B", "B", "B", "B", "B", "B"], "cartesian_positions_angstrom": [[0.427, 7.019, -16.012], [4.582, 7.016, -16.01], [3.202, 3.082, -15.989], [7.357, 3.081, -15.989], [1.824, 10.956, -15.926], [5.98, 10.957, -15.925], [6.617, 6.461, -15.027], [2.461, 6.46, -15.028], [1.077, 2.523, -14.951], [5.233, 2.523, -14.951], [3.874, 10.42, -14.87], [8.03, 10.421, -14.871], [7.742, 8.255, -14.689], [3.586, 8.255, -14.688], [6.363, 4.317, -14.669], [2.208, 4.317, -14.668], [0.837, 0.377, -14.541], [4.992, 0.377, -14.54], [5.709, 8.788, -14.429], [1.552, 8.788, -14.43], [0.163, 4.882, -14.451], [4.317, 4.882, -14.452], [2.923, 0.906, -14.327], [7.078, 0.906, -14.33], [1.163, 3.54, -13.213], [5.318, 3.54, -13.213], [7.373, 3.134, -13.208], [3.218, 3.134, -13.207], [0.376, 6.954, -13.211], [4.532, 6.954, -13.211], [6.667, 7.337, -13.206], [2.511, 7.338, -13.207], [5.854, 10.876, -13.125], [1.698, 10.876, -13.124], [6.367, 5.347, -12.916], [2.212, 5.347, -12.915], [7.679, 9.127, -12.841], [3.524, 9.127, -12.841], [0.836, 1.461, -12.795], [4.992, 1.461, -12.794], [1.429, 8.722, -11.862], [5.585, 8.722, -11.862], [8.094, 11.189, -11.745], [3.939, 11.189, -11.744], [0.112, 4.973, -11.794], [4.268, 4.973, -11.794], [2.787, 1.527, -11.611], [6.944, 1.528, -11.611], [0.146, 4.48, -9.368], [4.301, 4.479, -9.368], [8.202, 10.574, -9.286], [4.046, 10.574, -9.286], [2.228, 2.883, -9.328], [6.384, 2.883, -9.328], [1.965, 9.006, -9.195], [6.121, 9.006, -9.194], [4.208, 5.864, -7.305], [0.053, 5.864, -7.305], [8.253, 11.837, -7.215], [4.097, 11.837, -7.215], [2.118, 7.21, -7.316], [6.274, 7.21, -7.316], [2.031, 1.337, -7.244], [6.187, 1.337, -7.244], [8.311, 10.455, -5.194], [8.311, 4.554, -5.194], [4.156, 10.455, -5.194], [4.156, 4.554, -5.194], [6.233, 8.852, -5.194], [6.233, 2.951, -5.194], [2.078, 8.852, -5.194], [2.078, 2.951, -5.194], [8.311, 0.0, -3.117], [6.233, 7.249, -3.117], [8.311, 5.901, -3.117], [6.233, 1.348, -3.117], [4.156, 0.0, -3.117], [2.078, 7.249, -3.117], [4.156, 5.901, -3.117], [2.078, 1.348, -3.117], [8.311, 10.455, -1.039], [8.311, 4.554, -1.039], [4.156, 10.455, -1.039], [4.156, 4.554, -1.039], [6.233, 8.852, -1.039], [6.233, 2.951, -1.039], [2.078, 8.852, -1.039], [2.078, 2.951, -1.039], [8.311, 0.0, 1.039], [6.233, 7.249, 1.039], [8.311, 5.901, 1.039], [6.233, 1.348, 1.039], [4.156, 0.0, 1.039], [2.078, 7.249, 1.039], [4.156, 5.901, 1.039], [2.078, 1.348, 1.039], [8.311, 10.455, 3.117], [8.311, 4.554, 3.117], [4.156, 10.455, 3.117], [4.156, 4.554, 3.117], [6.233, 8.852, 3.117], [6.233, 2.951, 3.117], [2.078, 8.852, 3.117], [2.078, 2.951, 3.117], [8.311, 0.0, 5.194], [6.233, 7.249, 5.194], [8.311, 5.901, 5.194], [6.233, 1.348, 5.194], [4.156, 0.0, 5.194], [2.078, 7.249, 5.194], [4.156, 5.901, 5.194], [2.078, 1.348, 5.194], [8.307, 4.523, 7.232], [4.164, 4.542, 7.281], [4.146, 10.46, 7.281], [0.0, 10.467, 7.296], [2.088, 2.953, 7.24], [6.226, 8.88, 7.238], [2.072, 8.853, 7.281], [6.228, 2.915, 7.312], [8.296, 5.944, 9.219], [4.147, 5.909, 9.332], [4.167, 11.781, 9.364], [0.0, 11.794, 9.389], [2.087, 1.315, 9.31], [6.217, 7.244, 9.299], [2.07, 7.252, 9.391], [6.224, 1.326, 9.451], [8.203, 4.498, 11.18], [2.122, 3.087, 11.191], [6.248, 8.878, 11.318], [4.187, 4.644, 11.454], [4.174, 10.434, 11.441], [0.022, 10.448, 11.466], [2.092, 8.83, 11.505], [6.135, 2.875, 11.585], [2.172, 1.14, 13.302], [7.999, 5.502, 13.367], [6.577, 7.565, 13.628], [3.907, 5.385, 13.859], [4.16, 11.156, 13.824], [8.153, 11.204, 13.841], [2.523, 7.46, 13.825], [1.477, 3.467, 14.037], [6.364, 2.185, 14.216], [0.257, 1.519, 14.861], [6.02, 5.64, 14.885], [4.208, 1.475, 14.937], [1.556, 5.548, 14.962], [7.068, 9.37, 14.977], [2.939, 9.378, 14.998], [4.813, 7.78, 15.209], [6.118, 11.697, 15.236], [7.692, 3.901, 15.249], [0.621, 7.786, 15.25], [1.973, 11.597, 15.318], [0.89, 9.806, 15.328], [5.072, 9.806, 15.35], [2.294, 1.926, 15.422], [7.937, 5.908, 15.542], [3.356, 3.814, 15.528], [5.537, 3.284, 16.345], [8.182, 11.158, 16.482], [4.072, 11.165, 16.507], [2.731, 7.249, 16.524], [6.899, 7.291, 16.559], [1.263, 3.239, 16.577], [3.943, 9.017, 16.739], [1.105, 1.157, 16.756], [8.086, 9.063, 16.74], [6.683, 5.093, 16.747], [5.228, 1.171, 16.736], [2.556, 5.167, 16.781], [4.618, 5.58, 16.898], [7.358, 1.636, 16.984], [1.816, 9.543, 17.112], [5.988, 9.541, 17.133], [3.231, 1.665, 17.144], [0.558, 5.581, 17.188], [7.54, 3.735, 18.069], [4.769, 7.662, 18.068], [6.143, 11.676, 18.082], [1.989, 11.634, 18.105], [3.406, 3.821, 18.108], [0.604, 7.727, 18.123], [5.536, 4.291, 18.207], [6.856, 8.16, 18.42], [8.256, 0.341, 18.317], [1.331, 4.172, 18.442], [2.728, 8.17, 18.351], [4.113, 0.289, 18.383], [6.663, 6.06, 18.621], [8.022, 10.037, 18.632], [1.095, 2.104, 18.678], [2.518, 6.109, 18.641], [3.873, 10.001, 18.627], [5.28, 2.213, 18.549], [4.561, 5.529, 19.666], [5.92, 9.476, 19.706], [7.277, 1.588, 19.688], [0.396, 5.531, 19.707], [1.768, 9.473, 19.7], [3.188, 1.604, 19.695], [4.304, 3.433, 19.945], [5.69, 7.372, 19.931], [7.055, 11.309, 19.95], [0.136, 3.426, 19.946], [1.528, 7.387, 19.954], [2.91, 11.307, 19.95], [6.393, 3.898, 20.176], [7.794, 7.846, 20.238], [0.843, 11.772, 20.214], [2.271, 3.896, 20.234], [3.651, 7.854, 20.206], [5.027, 11.774, 20.221], [6.578, 6.016, 21.251], [7.962, 9.967, 21.289], [1.039, 2.081, 21.288], [2.435, 6.037, 21.254], [3.807, 9.965, 21.284], [5.206, 2.093, 21.278], [7.313, 2.565, 21.516], [0.364, 6.49, 21.543], [1.753, 10.438, 21.543], [3.158, 2.542, 21.548], [4.528, 6.499, 21.513], [5.908, 10.429, 21.559], [0.133, 4.386, 21.793], [1.518, 8.346, 21.803], [2.898, 0.457, 21.804], [4.297, 4.402, 21.779], [5.672, 8.336, 21.799], [7.055, 0.46, 21.812], [6.337, 3.837, 22.837], [7.722, 7.804, 22.857], [0.794, 11.716, 22.891], [2.19, 3.839, 22.84], [3.569, 7.806, 22.852], [4.949, 11.715, 22.89], [6.092, 1.734, 23.142], [7.482, 5.693, 23.096], [0.546, 9.641, 23.146], [1.937, 1.735, 23.142], [3.328, 5.695, 23.096], [4.704, 9.638, 23.142], [8.192, 2.197, 23.392], [1.284, 6.168, 23.356], [2.663, 10.114, 23.399], [4.046, 2.196, 23.394], [5.434, 6.169, 23.351], [6.82, 10.112, 23.405], [0.079, 4.338, 24.403], [1.443, 8.289, 24.422], [2.842, 0.403, 24.513], [4.236, 4.339, 24.403], [5.597, 8.287, 24.422], [6.997, 0.402, 24.515], [0.814, 0.87, 24.757], [2.19, 4.816, 24.652], [3.513, 8.772, 24.731], [4.968, 0.865, 24.762], [6.346, 4.818, 24.647], [7.668, 8.77, 24.735]]}, "structure_relaxed_in_r2scan": {"lattice_angstrom": [[8.311, 0.0, 0.0], [0.0, 11.803, 0.0], [2.928, -0.339, 40.941]], "species": ["Ni", "Ni", "Ni", "Ni", "Ni", "Ni", "Ni", "Ni", "Ni", "Ni", "Ni", "Ni", "B", "B", "B", "B", "B", "B", "Ni", "Ni", "Ni", "Ni", "Ni", "Ni", "B", "B", "Ni", "Ni", "Ni", "Ni", "B", "B", "Ni", "Ni", "Ni", "Ni", "Ni", "Ni", "Ni", "Ni", "As", "As", "Al", "Al", "Al", "Al", "As", "As", "As", "As", "As", "As", "In", "In", "In", "In", "Al", "Al", "Al", "Al", "As", "As", "As", "As", "As", "As", "As", "As", "In", "In", "In", "In", "Al", "As", "Al", "As", "Al", "As", "Al", "As", "As", "As", "As", "As", "In", "In", "In", "In", "Al", "As", "Al", "As", "Al", "As", "Al", "As", "As", "As", "As", "As", "In", "In", "In", "In", "Al", "As", "Al", "As", "Al", "As", "Al", "As", "As", "As", "As", "As", "In", "In", "In", "In", "Al", "Al", "Al", "Al", "As", "As", "As", "As", "As", "In", "In", "As", "As", "As", "In", "In", "As", "Al", "As", "Al", "Al", "Al", "As", "Al", "As", "Ni", "Ni", "Ni", "Ni", "Ni", "Ni", "Ni", "Ni", "Ni", "Ni", "Ni", "B", "B", "B", "B", "Ni", "Ni", "Ni", "Ni", "Ni", "Ni", "Ni", "B", "B", "B", "B", "B", "B", "Ni", "Ni", "Ni", "Ni", "Ni", "Ni", "Ni", "Ni", "Ni", "Ni", "Ni", "Ni", "B", "B", "B", "B", "B", "B", "Ni", "Ni", "Ni", "Ni", "Ni", "Ni", "Ni", "Ni", "Ni", "Ni", "Ni", "Ni", "B", "B", "B", "B", "B", "B", "Ni", "Ni", "Ni", "Ni", "Ni", "Ni", "Ni", "Ni", "Ni", "Ni", "Ni", "Ni", "B", "B", "B", "B", "B", "B", "Ni", "Ni", "Ni", "Ni", "Ni", "Ni", "Ni", "Ni", "Ni", "Ni", "Ni", "Ni", "B", "B", "B", "B", "B", "B", "Ni", "Ni", "Ni", "Ni", "Ni", "Ni", "Ni", "Ni", "Ni", "Ni", "Ni", "Ni", "B", "B", "B", "B", "B", "B"], "cartesian_positions_angstrom": [[0.406, 7.006, -16.006], [4.562, 7.006, -16.001], [3.194, 3.081, -15.989], [7.349, 3.08, -15.987], [1.824, 10.954, -15.923], [5.978, 10.952, -15.922], [6.592, 6.451, -15.028], [2.433, 6.45, -15.03], [1.067, 2.515, -14.953], [5.22, 2.513, -14.953], [3.875, 10.428, -14.861], [8.032, 10.429, -14.866], [7.747, 8.255, -14.704], [3.59, 8.254, -14.704], [6.373, 4.334, -14.694], [2.218, 4.335, -14.696], [0.844, 0.39, -14.562], [4.999, 0.39, -14.561], [5.696, 8.791, -14.424], [1.54, 8.79, -14.426], [0.164, 4.897, -14.454], [4.318, 4.898, -14.455], [2.936, 0.915, -14.34], [7.091, 0.913, -14.342], [1.151, 3.562, -13.242], [5.307, 3.562, -13.242], [7.353, 3.136, -13.217], [3.198, 3.137, -13.217], [0.365, 6.976, -13.187], [4.522, 6.976, -13.185], [6.659, 7.344, -13.229], [2.504, 7.343, -13.231], [5.852, 10.912, -13.124], [1.695, 10.909, -13.127], [6.352, 5.354, -12.921], [2.197, 5.354, -12.921], [7.674, 9.135, -12.852], [3.518, 9.133, -12.849], [0.846, 1.496, -12.787], [5.002, 1.498, -12.786], [1.428, 8.726, -11.862], [5.586, 8.727, -11.861], [8.107, 11.181, -11.724], [3.949, 11.182, -11.727], [0.088, 4.989, -11.8], [4.244, 4.989, -11.799], [2.82, 1.51, -11.616], [6.975, 1.51, -11.614], [0.16, 4.488, -9.37], [4.316, 4.487, -9.369], [8.212, 10.562, -9.271], [4.055, 10.562, -9.272], [2.245, 2.881, -9.352], [6.4, 2.88, -9.351], [1.976, 8.986, -9.207], [6.131, 8.988, -9.207], [4.214, 5.863, -7.311], [0.058, 5.862, -7.311], [8.262, 11.842, -7.221], [4.106, 11.841, -7.222], [2.123, 7.212, -7.304], [6.279, 7.213, -7.304], [2.039, 1.35, -7.244], [6.194, 1.349, -7.244], [8.311, 10.455, -5.194], [8.311, 4.554, -5.194], [4.156, 10.455, -5.194], [4.156, 4.554, -5.194], [6.233, 8.852, -5.194], [6.233, 2.951, -5.194], [2.078, 8.852, -5.194], [2.078, 2.951, -5.194], [8.311, 0.0, -3.117], [6.233, 7.249, -3.117], [8.311, 5.901, -3.117], [6.233, 1.348, -3.117], [4.156, 0.0, -3.117], [2.078, 7.249, -3.117], [4.156, 5.901, -3.117], [2.078, 1.348, -3.117], [8.311, 10.455, -1.039], [8.311, 4.554, -1.039], [4.156, 10.455, -1.039], [4.156, 4.554, -1.039], [6.233, 8.852, -1.039], [6.233, 2.951, -1.039], [2.078, 8.852, -1.039], [2.078, 2.951, -1.039], [8.311, 0.0, 1.039], [6.233, 7.249, 1.039], [8.311, 5.901, 1.039], [6.233, 1.348, 1.039], [4.156, 0.0, 1.039], [2.078, 7.249, 1.039], [4.156, 5.901, 1.039], [2.078, 1.348, 1.039], [8.311, 10.455, 3.117], [8.311, 4.554, 3.117], [4.156, 10.455, 3.117], [4.156, 4.554, 3.117], [6.233, 8.852, 3.117], [6.233, 2.951, 3.117], [2.078, 8.852, 3.117], [2.078, 2.951, 3.117], [8.311, 0.0, 5.194], [6.233, 7.249, 5.194], [8.311, 5.901, 5.194], [6.233, 1.348, 5.194], [4.156, 0.0, 5.194], [2.078, 7.249, 5.194], [4.156, 5.901, 5.194], [2.078, 1.348, 5.194], [8.301, 4.518, 7.223], [4.161, 4.542, 7.272], [4.142, 10.459, 7.275], [-0.002, 10.468, 7.29], [2.086, 2.948, 7.26], [6.225, 8.878, 7.254], [2.069, 8.849, 7.294], [6.223, 2.911, 7.327], [8.283, 5.927, 9.231], [4.14, 5.904, 9.34], [4.167, 11.77, 9.38], [-0.006, 11.784, 9.406], [2.084, 1.311, 9.319], [6.21, 7.25, 9.302], [2.057, 7.246, 9.381], [6.222, 1.327, 9.448], [8.202, 4.477, 11.19], [2.123, 3.068, 11.222], [6.222, 8.864, 11.357], [4.186, 4.632, 11.452], [4.141, 10.427, 11.452], [0.002, 10.445, 11.481], [2.067, 8.798, 11.53], [6.133, 2.857, 11.614], [2.162, 1.128, 13.303], [8.009, 5.519, 13.367], [6.595, 7.536, 13.63], [3.897, 5.39, 13.857], [4.11, 11.141, 13.842], [8.122, 11.202, 13.864], [2.527, 7.436, 13.828], [1.465, 3.458, 14.062], [6.359, 2.146, 14.213], [0.242, 1.519, 14.873], [5.993, 5.617, 14.903], [4.198, 1.473, 14.934], [1.53, 5.545, 14.958], [7.05, 9.355, 14.983], [2.91, 9.364, 15.012], [4.803, 7.814, 15.19], [6.08, 11.664, 15.227], [7.667, 3.89, 15.235], [0.627, 7.8, 15.275], [1.943, 11.587, 15.323], [0.858, 9.81, 15.356], [5.05, 9.812, 15.37], [2.279, 1.911, 15.43], [7.91, 5.901, 15.546], [3.355, 3.808, 15.523], [5.536, 3.268, 16.36], [8.156, 11.15, 16.503], [4.036, 11.153, 16.52], [2.731, 7.245, 16.526], [6.88, 7.283, 16.554], [1.27, 3.242, 16.583], [3.923, 9.013, 16.763], [1.1, 1.149, 16.777], [8.063, 9.052, 16.775], [6.669, 5.079, 16.759], [5.233, 1.161, 16.734], [2.547, 5.147, 16.784], [4.614, 5.587, 16.928], [7.36, 1.63, 16.997], [1.814, 9.547, 17.12], [5.985, 9.551, 17.132], [3.232, 1.654, 17.139], [0.545, 5.579, 17.185], [7.541, 3.739, 18.071], [4.766, 7.67, 18.071], [6.132, 11.666, 18.084], [1.986, 11.633, 18.108], [3.41, 3.8, 18.094], [0.611, 7.719, 18.112], [5.529, 4.278, 18.226], [6.867, 8.171, 18.406], [8.24, 0.328, 18.343], [1.352, 4.187, 18.433], [2.723, 8.168, 18.364], [4.112, 0.29, 18.388], [6.665, 6.066, 18.616], [8.024, 10.03, 18.648], [1.099, 2.112, 18.672], [2.512, 6.096, 18.635], [3.869, 10.004, 18.639], [5.28, 2.195, 18.56], [4.554, 5.527, 19.652], [5.912, 9.461, 19.702], [7.284, 1.595, 19.689], [0.39, 5.52, 19.699], [1.761, 9.467, 19.705], [3.18, 1.594, 19.695], [4.316, 3.432, 19.934], [5.689, 7.368, 19.935], [7.064, 11.31, 19.948], [0.137, 3.424, 19.946], [1.539, 7.387, 19.948], [2.91, 11.301, 19.958], [6.402, 3.909, 20.177], [7.795, 7.844, 20.226], [0.858, 11.781, 20.22], [2.276, 3.899, 20.225], [3.655, 7.856, 20.208], [5.03, 11.772, 20.221], [6.577, 6.02, 21.244], [7.96, 9.964, 21.28], [1.041, 2.089, 21.275], [2.431, 6.037, 21.245], [3.806, 9.963, 21.28], [5.205, 2.097, 21.258], [7.307, 2.567, 21.519], [0.366, 6.499, 21.535], [1.756, 10.441, 21.549], [3.159, 2.55, 21.541], [4.53, 6.506, 21.511], [5.915, 10.436, 21.554], [0.14, 4.397, 21.789], [1.52, 8.347, 21.808], [2.906, 0.463, 21.81], [4.3, 4.409, 21.769], [5.68, 8.346, 21.806], [7.062, 0.466, 21.81], [6.338, 3.846, 22.826], [7.723, 7.81, 22.856], [0.795, 11.722, 22.883], [2.193, 3.846, 22.831], [3.57, 7.811, 22.85], [4.955, 11.721, 22.882], [6.114, 1.746, 23.126], [7.494, 5.699, 23.088], [0.56, 9.649, 23.137], [1.956, 1.745, 23.132], [3.345, 5.703, 23.083], [4.713, 9.647, 23.137], [8.215, 2.212, 23.379], [1.299, 6.176, 23.349], [2.676, 10.123, 23.4], [4.07, 2.211, 23.376], [5.452, 6.18, 23.348], [6.834, 10.12, 23.402], [0.087, 4.344, 24.388], [1.451, 8.296, 24.419], [2.865, 0.417, 24.491], [4.243, 4.344, 24.384], [5.606, 8.295, 24.418], [7.018, 0.415, 24.493], [0.839, 0.887, 24.736], [2.202, 4.828, 24.639], [3.533, 8.784, 24.719], [4.995, 0.887, 24.739], [6.357, 4.83, 24.633], [7.687, 8.784, 24.725]]}}, {"contact_face": "(301)", "contact_strains_percent": [0.2, -2.4], "area_angstrom2": 98.1, "formula": "Al29As52B47In24Ni104", "electron_barrier_eV": 0.63, "hole_barrier_eV": 0.73, "interface_energy_J_per_m2": 1.39, "rough_electron_barriers_at_the_semiconductors_upper_and_lower_faces_from_the_field_in_its_middle_eV": [0.74, 0.53], "k_mesh": [4, 2, 1], "largest_force_eV_per_angstrom": 0.048, "relaxation_settled": true, "thickest_mixed_layer_angstrom": 0.4, "contact_atoms": 151, "contact_atoms_over_3.6_angstrom_from_the_semiconductors": 94, "structure_from_the_learned_potential": {"lattice_angstrom": [[4.156, 5.901, 0.0], [-12.467, 5.901, 0.0], [-3.982, -0.366, 39.923]], "species": ["Ni", "Ni", "Ni", "Ni", "Ni", "Ni", "B", "B", "B", "Ni", "Ni", "Ni", "Ni", "Ni", "Ni", "B", "B", "B", "Ni", "Ni", "Ni", "Ni", "Ni", "Ni", "B", "B", "B", "Ni", "Ni", "Ni", "Ni", "Ni", "B", "Ni", "B", "Ni", "Ni", "Ni", "Ni", "Ni", "Al", "Al", "Ni", "Al", "Al", "As", "Al", "As", "As", "As", "As", "As", "As", "As", "In", "In", "In", "In", "Al", "Al", "Al", "Al", "As", "As", "As", "As", "As", "As", "As", "As", "In", "In", "In", "In", "Al", "As", "Al", "As", "Al", "As", "Al", "As", "As", "As", "As", "As", "In", "In", "In", "In", "Al", "As", "Al", "As", "Al", "As", "Al", "As", "As", "As", "As", "As", "In", "In", "In", "In", "Al", "As", "Al", "As", "Al", "As", "Al", "As", "As", "As", "As", "As", "In", "In", "In", "In", "Al", "Al", "Al", "Al", "As", "As", "As", "As", "As", "As", "As", "In", "As", "In", "In", "In", "Al", "Al", "As", "Al", "As", "Al", "Ni", "As", "As", "Ni", "Ni", "Ni", "Ni", "Ni", "Ni", "Ni", "B", "B", "B", "Ni", "Ni", "Ni", "Ni", "Ni", "Ni", "B", "B", "B", "Ni", "Ni", "Ni", "Ni", "Ni", "Ni", "B", "B", "B", "Ni", "Ni", "Ni", "Ni", "Ni", "Ni", "B", "B", "B", "Ni", "Ni", "Ni", "Ni", "Ni", "Ni", "B", "B", "B", "Ni", "Ni", "Ni", "Ni", "Ni", "Ni", "B", "B", "B", "Ni", "Ni", "Ni", "Ni", "Ni", "Ni", "B", "B", "B", "Ni", "Ni", "Ni", "Ni", "Ni", "Ni", "B", "B", "B", "Ni", "Ni", "Ni", "Ni", "Ni", "Ni", "B", "B", "B", "Ni", "Ni", "Ni", "Ni", "Ni", "Ni", "B", "B", "B", "Ni", "Ni", "Ni", "Ni", "Ni", "Ni", "B", "B", "B", "Ni", "Ni", "Ni", "Ni", "Ni", "Ni", "B", "B", "B"], "cartesian_positions_angstrom": [[1.019, 4.576, -15.827], [2.41, 6.511, -15.783], [-1.752, 8.514, -15.742], [-7.318, 8.459, -15.798], [-4.481, 4.543, -15.729], [-8.711, 6.515, -15.752], [-1.005, 5.08, -15.379], [-10.688, 7.064, -15.395], [-3.701, 9.102, -15.33], [-6.657, 10.914, -15.089], [-6.144, 6.355, -15.014], [-3.385, 2.414, -14.976], [-3.813, 7.029, -14.956], [-1.072, 3.025, -14.919], [-8.982, 10.268, -14.967], [-9.041, 8.22, -14.609], [-6.264, 4.284, -14.562], [0.778, 6.276, -14.555], [1.502, 2.859, -14.338], [-1.303, 6.777, -14.245], [-5.468, 8.758, -14.279], [0.047, 0.83, -14.228], [-8.293, 4.855, -14.143], [-2.7, 4.843, -14.055], [-1.913, 1.5, -13.876], [-4.695, 5.441, -13.875], [-7.482, 9.317, -13.891], [-0.05, 4.715, -13.605], [-7.641, 7.283, -13.448], [-10.056, 6.596, -13.434], [-4.725, 3.436, -13.333], [-2.983, 8.678, -13.326], [-6.009, 10.501, -13.268], [2.288, 5.472, -13.206], [-3.004, 6.65, -13.096], [-9.187, 9.088, -12.735], [-6.348, 5.153, -12.707], [0.5, 7.068, -12.679], [-4.882, 7.107, -12.642], [-2.142, 3.165, -12.479], [0.158, 2.608, -12.442], [-7.925, 11.255, -12.081], [-6.664, 9.086, -12.052], [-4.39, 9.978, -11.835], [-3.912, 4.995, -11.716], [-1.483, 7.846, -11.725], [-1.001, 5.268, -11.614], [-10.324, 7.501, -11.348], [-1.799, 1.092, -11.336], [-6.777, 6.896, -11.287], [-8.205, 10.616, -9.471], [-8.359, 4.439, -9.359], [-0.084, 4.656, -9.329], [-4.119, 4.555, -9.282], [-2.049, 8.884, -9.253], [-6.33, 8.81, -9.289], [2.128, 3.234, -9.26], [-2.064, 2.933, -9.275], [-8.345, 5.882, -7.3], [-8.254, 11.814, -7.288], [-4.157, 5.917, -7.244], [-0.009, 5.908, -7.234], [-10.367, 7.312, -7.322], [-2.076, 7.229, -7.255], [-6.265, 7.193, -7.258], [-2.061, 1.294, -7.248], [-8.311, 4.554, -5.194], [-4.156, 4.554, -5.194], [-8.311, 10.455, -5.194], [0.0, 4.554, -5.194], [-6.233, 8.852, -5.194], [-6.233, 2.951, -5.194], [2.078, 2.951, -5.194], [-2.078, 2.951, -5.194], [-8.311, 5.901, -3.117], [-6.233, 7.249, -3.117], [-4.156, 5.901, -3.117], [-2.078, 7.249, -3.117], [4.156, 5.901, -3.117], [-10.389, 7.249, -3.117], [0.0, 5.901, -3.117], [-2.078, 1.348, -3.117], [-8.311, 4.554, -1.039], [-4.156, 4.554, -1.039], [-8.311, 10.455, -1.039], [0.0, 4.554, -1.039], [-6.233, 8.852, -1.039], [-6.233, 2.951, -1.039], [2.078, 2.951, -1.039], [-2.078, 2.951, -1.039], [-8.311, 5.901, 1.039], [-6.233, 7.249, 1.039], [-4.156, 5.901, 1.039], [-2.078, 7.249, 1.039], [4.156, 5.901, 1.039], [-10.389, 7.249, 1.039], [0.0, 5.901, 1.039], [-2.078, 1.348, 1.039], [-8.311, 4.554, 3.117], [-4.156, 4.554, 3.117], [-8.311, 10.455, 3.117], [0.0, 4.554, 3.117], [-6.233, 8.852, 3.117], [-6.233, 2.951, 3.117], [2.078, 2.951, 3.117], [-2.078, 2.951, 3.117], [-8.311, 5.901, 5.194], [-6.233, 7.249, 5.194], [-4.156, 5.901, 5.194], [-2.078, 7.249, 5.194], [4.156, 5.901, 5.194], [-10.389, 7.249, 5.194], [0.0, 5.901, 5.194], [-2.078, 1.348, 5.194], [-8.299, 10.413, 7.204], [-8.298, 4.545, 7.246], [-4.176, 4.566, 7.254], [-0.008, 4.508, 7.262], [-2.116, 2.954, 7.27], [-6.211, 8.831, 7.292], [-2.069, 8.826, 7.32], [-10.387, 8.815, 7.337], [-8.326, 11.843, 9.181], [-8.31, 5.924, 9.28], [-4.157, 5.923, 9.304], [-0.035, 5.795, 9.361], [-2.138, 1.257, 9.272], [-2.062, 7.196, 9.419], [-6.226, 7.265, 9.428], [-10.395, 7.24, 9.48], [-8.502, 10.436, 11.116], [-4.053, 4.412, 11.214], [-8.166, 4.445, 11.22], [-6.297, 9.075, 11.369], [-0.014, 4.376, 11.432], [-2.034, 2.728, 11.413], [-1.973, 8.65, 11.607], [-10.429, 8.633, 11.808], [-8.686, 11.511, 13.266], [-7.782, 5.656, 13.284], [1.452, 6.69, 13.307], [-4.55, 4.649, 13.548], [-7.503, 8.094, 13.592], [-0.638, 4.312, 13.86], [-0.688, 1.986, 13.94], [-3.634, 7.597, 14.062], [-10.281, 5.698, 14.138], [-1.426, 8.334, 14.174], [-9.985, 8.111, 14.386], [-2.992, 2.667, 14.638], [-5.702, 6.421, 14.738], [-6.931, 4.328, 14.928], [-0.101, 6.378, 14.927], [-8.402, 9.927, 14.965], [0.72, 2.788, 15.199], [-1.998, 6.804, 15.371], [-8.759, 4.856, 15.404], [2.438, 5.834, 15.425], [-11.846, 6.621, 15.53], [-2.136, 4.816, 15.605], [-4.823, 8.727, 15.654], [-4.506, 4.149, 15.757], [-7.186, 7.988, 15.811], [2.265, 3.808, 15.796], [-0.412, 8.058, 16.012], [-7.326, 5.974, 16.055], [0.4, 4.528, 16.256], [-1.066, 2.623, 16.289], [-3.793, 6.564, 16.354], [-6.476, 10.513, 16.34], [-9.279, 6.63, 16.36], [-2.383, 8.523, 16.525], [-2.991, 3.207, 16.707], [-8.513, 11.027, 16.73], [-5.716, 7.13, 16.817], [1.107, 7.056, 17.067], [-10.98, 8.292, 17.087], [-1.205, 6.355, 17.211], [-5.873, 5.121, 17.262], [-8.146, 4.404, 17.278], [-8.698, 8.998, 17.243], [-1.356, 4.299, 17.489], [-11.062, 6.26, 17.512], [-4.154, 8.231, 17.58], [2.187, 4.893, 17.84], [-0.562, 0.937, 17.869], [-3.316, 4.903, 17.95], [-6.097, 8.838, 17.97], [-7.521, 6.887, 18.0], [-4.691, 2.948, 17.986], [-9.504, 7.424, 18.322], [0.279, 5.472, 18.291], [-6.649, 3.516, 18.411], [-7.729, 10.626, 18.673], [-2.179, 2.74, 18.654], [-4.938, 6.703, 18.747], [-9.602, 5.4, 18.76], [0.114, 3.42, 18.679], [-2.646, 7.362, 18.768], [1.845, 6.578, 19.03], [-5.063, 4.648, 19.145], [-7.842, 8.592, 19.139], [-11.234, 7.179, 19.451], [-1.499, 5.208, 19.459], [-4.288, 9.156, 19.517], [-9.833, 9.134, 19.502], [-0.112, 7.148, 19.5], [-7.048, 5.2, 19.565], [-0.725, 1.836, 19.828], [-3.463, 5.78, 19.894], [-6.269, 9.716, 19.892], [1.026, 5.019, 20.219], [-5.885, 3.062, 20.3], [-8.675, 7.001, 20.271], [3.315, 5.691, 20.256], [-3.584, 3.727, 20.277], [-6.379, 7.666, 20.319], [-1.874, 6.902, 20.66], [-8.801, 4.95, 20.686], [0.889, 2.974, 20.626], [-2.45, 1.588, 20.993], [-5.218, 5.532, 21.058], [-8.006, 9.463, 21.039], [-1.065, 3.534, 21.032], [-3.839, 7.479, 21.084], [-10.77, 5.513, 21.065], [-0.249, 8.058, 21.439], [-7.197, 6.097, 21.468], [2.495, 4.125, 21.418], [-2.688, 5.337, 21.808], [-5.466, 9.281, 21.828], [0.072, 1.398, 21.772], [-0.389, 6.013, 21.813], [-7.326, 4.043, 21.88], [-10.107, 7.976, 21.835], [-5.578, 7.231, 22.245], [-8.354, 11.167, 22.219], [-2.824, 3.275, 22.192], [-2.022, 7.811, 22.587], [-8.951, 5.842, 22.6], [0.743, 3.871, 22.557], [-4.79, 3.844, 22.622], [-7.546, 7.788, 22.644], [2.145, 5.821, 22.586], [-3.994, 8.368, 23.01], [-10.945, 6.392, 22.981], [-1.21, 4.436, 22.974], [-6.404, 5.651, 23.391], [-9.162, 9.576, 23.337], [0.512, 7.611, 23.365], [-4.108, 6.332, 23.41], [-6.881, 10.264, 23.419], [-1.34, 2.386, 23.34], [-9.316, 7.533, 23.75], [0.346, 5.543, 23.728], [-6.493, 3.6, 23.833]]}, "structure_relaxed_in_r2scan": {"lattice_angstrom": [[4.156, 5.901, 0.0], [-12.467, 5.901, 0.0], [-3.99, -0.38, 39.91]], "species": ["Ni", "Ni", "Ni", "Ni", "Ni", "Ni", "B", "B", "B", "Ni", "Ni", "Ni", "Ni", "Ni", "Ni", "B", "B", "B", "Ni", "Ni", "Ni", "Ni", "Ni", "Ni", "B", "B", "B", "Ni", "Ni", "Ni", "Ni", "Ni", "B", "Ni", "B", "Ni", "Ni", "Ni", "Ni", "Ni", "Al", "Al", "Ni", "Al", "Al", "As", "Al", "As", "As", "As", "As", "As", "As", "As", "In", "In", "In", "In", "Al", "Al", "Al", "Al", "As", "As", "As", "As", "As", "As", "As", "As", "In", "In", "In", "In", "Al", "As", "Al", "As", "Al", "As", "Al", "As", "As", "As", "As", "As", "In", "In", "In", "In", "Al", "As", "Al", "As", "Al", "As", "Al", "As", "As", "As", "As", "As", "In", "In", "In", "In", "Al", "As", "Al", "As", "Al", "As", "Al", "As", "As", "As", "As", "As", "In", "In", "In", "In", "Al", "Al", "Al", "Al", "As", "As", "As", "As", "As", "As", "As", "In", "As", "In", "In", "In", "Al", "Al", "As", "Al", "As", "Al", "Ni", "As", "As", "Ni", "Ni", "Ni", "Ni", "Ni", "Ni", "Ni", "B", "B", "B", "Ni", "Ni", "Ni", "Ni", "Ni", "Ni", "B", "B", "B", "Ni", "Ni", "Ni", "Ni", "Ni", "Ni", "B", "B", "B", "Ni", "Ni", "Ni", "Ni", "Ni", "Ni", "B", "B", "B", "Ni", "Ni", "Ni", "Ni", "Ni", "Ni", "B", "B", "B", "Ni", "Ni", "Ni", "Ni", "Ni", "Ni", "B", "B", "B", "Ni", "Ni", "Ni", "Ni", "Ni", "Ni", "B", "B", "B", "Ni", "Ni", "Ni", "Ni", "Ni", "Ni", "B", "B", "B", "Ni", "Ni", "Ni", "Ni", "Ni", "Ni", "B", "B", "B", "Ni", "Ni", "Ni", "Ni", "Ni", "Ni", "B", "B", "B", "Ni", "Ni", "Ni", "Ni", "Ni", "Ni", "B", "B", "B", "Ni", "Ni", "Ni", "Ni", "Ni", "Ni", "B", "B", "B"], "cartesian_positions_angstrom": [[1.027, 4.577, -15.805], [2.404, 6.515, -15.78], [-1.748, 8.519, -15.741], [-7.317, 8.465, -15.788], [-4.496, 4.546, -15.735], [-8.706, 6.519, -15.753], [-0.987, 5.08, -15.385], [-10.676, 7.063, -15.4], [-3.71, 9.075, -15.341], [-6.651, 10.916, -15.064], [-6.16, 6.356, -15.017], [-3.388, 2.42, -14.989], [-3.822, 7.019, -14.944], [-1.08, 3.041, -14.912], [-8.97, 10.275, -14.972], [-9.039, 8.229, -14.616], [-6.26, 4.291, -14.562], [0.761, 6.284, -14.57], [1.5, 2.852, -14.314], [-1.308, 6.77, -14.257], [-5.478, 8.764, -14.262], [0.054, 0.836, -14.237], [-8.287, 4.844, -14.158], [-2.721, 4.845, -14.073], [-1.915, 1.501, -13.878], [-4.714, 5.424, -13.903], [-7.478, 9.331, -13.883], [-0.056, 4.731, -13.592], [-7.635, 7.301, -13.446], [-10.018, 6.603, -13.424], [-4.758, 3.424, -13.329], [-2.982, 8.673, -13.336], [-6.009, 10.508, -13.251], [2.275, 5.497, -13.208], [-2.967, 6.65, -13.062], [-9.188, 9.081, -12.739], [-6.342, 5.163, -12.697], [0.483, 7.1, -12.697], [-4.859, 7.085, -12.645], [-2.173, 3.185, -12.492], [0.076, 2.583, -12.472], [-7.93, 11.264, -12.095], [-6.646, 9.091, -12.043], [-4.369, 9.998, -11.852], [-3.92, 4.99, -11.725], [-1.524, 7.831, -11.691], [-1.013, 5.29, -11.611], [-10.429, 7.519, -11.357], [-1.839, 1.105, -11.315], [-6.763, 6.907, -11.281], [-8.2, 10.634, -9.463], [-8.36, 4.43, -9.364], [-0.084, 4.63, -9.338], [-4.118, 4.546, -9.288], [-2.054, 8.873, -9.255], [-6.331, 8.814, -9.296], [2.15, 3.231, -9.271], [-2.068, 2.927, -9.233], [-8.344, 5.881, -7.304], [-8.255, 11.818, -7.286], [-4.164, 5.915, -7.251], [-0.022, 5.895, -7.246], [-10.367, 7.319, -7.325], [-2.081, 7.231, -7.246], [-6.266, 7.2, -7.258], [-2.07, 1.281, -7.221], [-8.311, 4.554, -5.194], [-4.156, 4.554, -5.194], [-8.311, 10.455, -5.194], [0.0, 4.554, -5.194], [-6.233, 8.852, -5.194], [-6.233, 2.951, -5.194], [2.078, 2.951, -5.194], [-2.078, 2.951, -5.194], [-8.311, 5.901, -3.117], [-6.233, 7.249, -3.117], [-4.156, 5.901, -3.117], [-2.078, 7.249, -3.117], [4.156, 5.901, -3.117], [-10.389, 7.249, -3.117], [0.0, 5.901, -3.117], [-2.078, 1.348, -3.117], [-8.311, 4.554, -1.039], [-4.156, 4.554, -1.039], [-8.311, 10.455, -1.039], [0.0, 4.554, -1.039], [-6.233, 8.852, -1.039], [-6.233, 2.951, -1.039], [2.078, 2.951, -1.039], [-2.078, 2.951, -1.039], [-8.311, 5.901, 1.039], [-6.233, 7.249, 1.039], [-4.156, 5.901, 1.039], [-2.078, 7.249, 1.039], [4.156, 5.901, 1.039], [-10.389, 7.249, 1.039], [0.0, 5.901, 1.039], [-2.078, 1.348, 1.039], [-8.311, 4.554, 3.117], [-4.156, 4.554, 3.117], [-8.311, 10.455, 3.117], [0.0, 4.554, 3.117], [-6.233, 8.852, 3.117], [-6.233, 2.951, 3.117], [2.078, 2.951, 3.117], [-2.078, 2.951, 3.117], [-8.311, 5.901, 5.194], [-6.233, 7.249, 5.194], [-4.156, 5.901, 5.194], [-2.078, 7.249, 5.194], [4.156, 5.901, 5.194], [-10.389, 7.249, 5.194], [0.0, 5.901, 5.194], [-2.078, 1.348, 5.194], [-8.301, 10.406, 7.198], [-8.3, 4.539, 7.24], [-4.178, 4.561, 7.251], [-0.004, 4.508, 7.254], [-2.114, 2.956, 7.274], [-6.214, 8.824, 7.3], [-2.072, 8.823, 7.325], [-10.388, 8.808, 7.35], [-8.333, 11.834, 9.179], [-8.319, 5.906, 9.284], [-4.169, 5.911, 9.311], [-0.028, 5.81, 9.347], [-2.129, 1.281, 9.284], [-2.07, 7.192, 9.414], [-6.24, 7.262, 9.428], [-10.402, 7.236, 9.486], [-8.503, 10.435, 11.124], [-4.043, 4.401, 11.226], [-8.178, 4.438, 11.227], [-6.302, 9.064, 11.381], [-0.011, 4.418, 11.422], [-1.995, 2.733, 11.451], [-1.967, 8.648, 11.614], [-10.446, 8.65, 11.82], [-8.662, 11.544, 13.26], [-7.826, 5.675, 13.293], [1.461, 6.68, 13.296], [-4.58, 4.668, 13.545], [-7.502, 8.086, 13.573], [-0.565, 4.335, 13.865], [-0.668, 2.006, 13.941], [-3.602, 7.634, 14.067], [-10.298, 5.648, 14.138], [-1.371, 8.324, 14.159], [-9.998, 8.105, 14.386], [-2.985, 2.652, 14.662], [-5.702, 6.414, 14.756], [-6.923, 4.33, 14.906], [-0.105, 6.395, 14.932], [-8.426, 9.934, 14.954], [0.726, 2.799, 15.221], [-2.009, 6.796, 15.347], [-8.756, 4.866, 15.396], [2.449, 5.85, 15.422], [-11.836, 6.631, 15.551], [-2.118, 4.808, 15.603], [-4.819, 8.727, 15.659], [-4.488, 4.145, 15.748], [-7.184, 7.997, 15.798], [2.257, 3.824, 15.808], [-0.401, 8.062, 16.042], [-7.328, 5.979, 16.05], [0.403, 4.544, 16.27], [-1.056, 2.628, 16.292], [-3.788, 6.563, 16.353], [-6.488, 10.519, 16.337], [-9.288, 6.628, 16.369], [-2.375, 8.516, 16.499], [-2.971, 3.218, 16.729], [-8.503, 11.034, 16.741], [-5.717, 7.129, 16.806], [1.11, 7.048, 17.061], [-10.966, 8.31, 17.098], [-1.204, 6.36, 17.197], [-5.872, 5.112, 17.252], [-8.145, 4.403, 17.27], [-8.686, 9.011, 17.233], [-1.355, 4.306, 17.51], [-11.044, 6.278, 17.531], [-4.137, 8.241, 17.595], [2.196, 4.903, 17.84], [-0.552, 0.943, 17.875], [-3.319, 4.904, 17.952], [-6.095, 8.835, 17.963], [-7.504, 6.877, 17.991], [-4.69, 2.944, 17.98], [-9.477, 7.432, 18.326], [0.274, 5.467, 18.291], [-6.66, 3.498, 18.393], [-7.72, 10.623, 18.671], [-2.185, 2.731, 18.646], [-4.942, 6.694, 18.736], [-9.594, 5.4, 18.764], [0.108, 3.418, 18.678], [-2.649, 7.354, 18.764], [1.853, 6.581, 19.045], [-5.068, 4.642, 19.145], [-7.852, 8.58, 19.128], [-11.22, 7.18, 19.454], [-1.497, 5.21, 19.461], [-4.292, 9.16, 19.523], [-9.831, 9.135, 19.491], [-0.108, 7.147, 19.494], [-7.047, 5.193, 19.553], [-0.71, 1.836, 19.83], [-3.463, 5.776, 19.892], [-6.264, 9.711, 19.888], [1.022, 5.019, 20.214], [-5.887, 3.054, 20.288], [-8.669, 6.996, 20.27], [3.314, 5.688, 20.252], [-3.589, 3.721, 20.28], [-6.378, 7.667, 20.315], [-1.872, 6.902, 20.656], [-8.798, 4.955, 20.693], [0.888, 2.97, 20.623], [-2.448, 1.589, 20.994], [-5.222, 5.53, 21.056], [-8.005, 9.457, 21.032], [-1.07, 3.533, 21.024], [-3.838, 7.472, 21.069], [-10.775, 5.508, 21.059], [-0.249, 8.047, 21.435], [-7.204, 6.084, 21.457], [2.49, 4.112, 21.407], [-2.686, 5.335, 21.799], [-5.471, 9.281, 21.823], [0.066, 1.391, 21.766], [-0.391, 6.007, 21.816], [-7.326, 4.038, 21.871], [-10.111, 7.971, 21.829], [-5.571, 7.239, 22.244], [-8.363, 11.16, 22.213], [-2.811, 3.283, 22.199], [-2.021, 7.809, 22.585], [-8.957, 5.843, 22.598], [0.739, 3.864, 22.55], [-4.787, 3.84, 22.617], [-7.547, 7.777, 22.636], [2.134, 5.811, 22.582], [-4.001, 8.356, 22.99], [-10.947, 6.386, 22.97], [-1.214, 4.422, 22.957], [-6.405, 5.642, 23.381], [-9.174, 9.565, 23.328], [0.509, 7.613, 23.356], [-4.107, 6.317, 23.399], [-6.898, 10.252, 23.421], [-1.337, 2.376, 23.347], [-9.317, 7.53, 23.751], [0.345, 5.538, 23.712], [-6.518, 3.591, 23.803]]}}, {"contact_face": "(101)", "contact_strains_percent": [6.0, -3.5], "area_angstrom2": 98.1, "formula": "Al28As52B53In24Ni110", "electron_barrier_eV": 0.43, "hole_barrier_eV": 0.93, "interface_energy_J_per_m2": 1.11, "k_mesh": [4, 4, 1], "largest_force_eV_per_angstrom": 0.04, "relaxation_settled": true, "thickest_mixed_layer_angstrom": 0.5, "contact_atoms": 163, "contact_atoms_over_3.6_angstrom_from_the_semiconductors": 106, "structure_from_the_learned_potential": {"lattice_angstrom": [[8.311, 5.901, 0.0], [-8.311, 5.901, 0.0], [0.074, -5.325, 41.012]], "species": ["Ni", "Ni", "Ni", "Ni", "Ni", "Ni", "Ni", "Ni", "Ni", "Ni", "Ni", "Ni", "B", "B", "B", "B", "B", "B", "Ni", "Ni", "Ni", "Ni", "Ni", "Ni", "B", "B", "B", "Ni", "B", "Ni", "B", "B", "Ni", "Ni", "Ni", "Ni", "Ni", "Ni", "Ni", "Ni", "Ni", "Ni", "Al", "As", "Al", "Al", "Al", "Ni", "As", "As", "As", "As", "As", "As", "As", "In", "In", "In", "In", "Al", "Al", "Al", "Al", "As", "As", "As", "As", "As", "As", "As", "As", "In", "In", "In", "In", "Al", "As", "Al", "As", "Al", "As", "Al", "As", "As", "As", "As", "As", "In", "In", "In", "In", "Al", "As", "Al", "As", "Al", "As", "Al", "As", "As", "As", "As", "As", "In", "In", "In", "In", "Al", "As", "Al", "As", "Al", "As", "Al", "As", "As", "As", "As", "As", "In", "In", "In", "In", "Al", "Al", "Al", "Al", "As", "As", "As", "As", "As", "In", "As", "In", "As", "In", "As", "In", "Al", "Ni", "As", "Al", "As", "Al", "As", "Al", "As", "Ni", "Ni", "Ni", "Ni", "Ni", "Ni", "Ni", "Ni", "Ni", "B", "Ni", "B", "B", "B", "Ni", "B", "Ni", "Ni", "Ni", "Ni", "Ni", "Ni", "Ni", "B", "B", "B", "B", "B", "B", "Ni", "Ni", "Ni", "Ni", "Ni", "Ni", "Ni", "Ni", "Ni", "Ni", "Ni", "Ni", "B", "B", "B", "B", "B", "B", "Ni", "Ni", "Ni", "Ni", "Ni", "Ni", "Ni", "Ni", "Ni", "Ni", "Ni", "Ni", "B", "B", "B", "B", "B", "B", "Ni", "Ni", "Ni", "Ni", "Ni", "Ni", "Ni", "Ni", "Ni", "Ni", "Ni", "Ni", "B", "B", "B", "B", "B", "B", "Ni", "Ni", "Ni", "Ni", "Ni", "Ni", "Ni", "Ni", "Ni", "Ni", "Ni", "Ni", "B", "B", "B", "B", "B", "B", "Ni", "Ni", "Ni", "Ni", "Ni", "Ni", "Ni", "Ni", "Ni", "Ni", "Ni", "Ni", "B", "B", "B", "B", "B", "B"], "cartesian_positions_angstrom": [[5.003, 5.06, -16.046], [0.848, 6.051, -16.036], [-3.324, 3.096, -16.035], [0.839, 9.969, -16.032], [-3.334, 7.043, -16.024], [0.816, 2.114, -16.024], [-1.355, 6.028, -15.095], [-5.527, 6.993, -15.085], [2.805, 5.022, -15.073], [-1.343, 2.119, -15.034], [-1.343, 9.94, -15.029], [2.805, 8.947, -15.018], [6.455, 6.034, -14.73], [2.203, 3.041, -14.73], [-1.89, 7.991, -14.725], [-6.063, 5.013, -14.7], [2.34, 6.991, -14.689], [-1.915, 4.068, -14.697], [4.556, 7.008, -14.484], [0.373, 7.985, -14.479], [-3.837, 9.035, -14.468], [-3.815, 5.039, -14.451], [-7.924, 6.023, -14.426], [0.358, 4.106, -14.431], [-5.168, 7.937, -13.382], [3.178, 5.894, -13.339], [-0.973, 6.939, -13.353], [-3.18, 7.05, -13.325], [-0.97, 10.871, -13.288], [5.309, 5.067, -13.284], [-5.169, 4.021, -13.274], [-1.034, 3.091, -13.24], [1.03, 9.924, -13.192], [-3.13, 3.114, -13.173], [1.101, 6.106, -13.17], [0.802, 2.15, -13.046], [2.525, 3.963, -12.895], [6.839, 6.973, -12.878], [-1.56, 5.072, -12.886], [-5.721, 5.994, -12.88], [-1.413, 8.896, -12.814], [2.91, 7.929, -12.782], [-3.7, 9.146, -11.918], [0.796, 8.014, -11.829], [-3.784, 5.062, -11.784], [0.416, 4.258, -11.777], [-7.95, 5.881, -11.73], [3.663, 5.633, -11.484], [5.074, 7.397, -11.501], [-5.945, 7.774, -11.319], [-1.992, 7.036, -11.271], [0.045, 10.701, -9.431], [-4.156, 4.536, -9.379], [4.066, 4.738, -9.358], [-0.079, 4.384, -9.344], [2.006, 8.908, -9.46], [-2.189, 2.792, -9.35], [-2.055, 9.115, -9.302], [2.114, 3.093, -8.884], [-0.023, 5.893, -7.32], [-4.077, 5.878, -7.294], [-0.004, 11.803, -7.245], [4.136, 5.941, -7.22], [2.04, 7.27, -7.369], [-2.051, 7.308, -7.347], [6.231, 7.208, -7.225], [-6.186, 7.122, -7.152], [-4.156, 4.554, -5.194], [0.0, 10.455, -5.194], [0.0, 4.554, -5.194], [4.156, 4.554, -5.194], [2.078, 8.852, -5.194], [-2.078, 8.852, -5.194], [-2.078, 2.951, -5.194], [2.078, 2.951, -5.194], [-4.156, 5.901, -3.117], [2.078, 7.249, -3.117], [8.311, 5.901, -3.117], [-2.078, 7.249, -3.117], [0.0, 5.901, -3.117], [6.233, 7.249, -3.117], [4.156, 5.901, -3.117], [-6.233, 7.249, -3.117], [-4.156, 4.554, -1.039], [0.0, 10.455, -1.039], [0.0, 4.554, -1.039], [4.156, 4.554, -1.039], [2.078, 8.852, -1.039], [-2.078, 8.852, -1.039], [-2.078, 2.951, -1.039], [2.078, 2.951, -1.039], [-4.156, 5.901, 1.039], [2.078, 7.249, 1.039], [8.311, 5.901, 1.039], [-2.078, 7.249, 1.039], [0.0, 5.901, 1.039], [6.233, 7.249, 1.039], [4.156, 5.901, 1.039], [-6.233, 7.249, 1.039], [-4.156, 4.554, 3.117], [0.0, 10.455, 3.117], [0.0, 4.554, 3.117], [4.156, 4.554, 3.117], [2.078, 8.852, 3.117], [-2.078, 8.852, 3.117], [-2.078, 2.951, 3.117], [2.078, 2.951, 3.117], [-4.156, 5.901, 5.194], [2.078, 7.249, 5.194], [8.311, 5.901, 5.194], [-2.078, 7.249, 5.194], [0.0, 5.901, 5.194], [6.233, 7.249, 5.194], [4.156, 5.901, 5.194], [-6.233, 7.249, 5.194], [-4.167, 4.548, 7.234], [0.002, 10.42, 7.249], [-0.011, 4.552, 7.28], [4.168, 4.551, 7.306], [-2.091, 2.97, 7.233], [2.076, 2.968, 7.264], [2.08, 8.824, 7.275], [-2.079, 8.822, 7.321], [-4.16, 5.942, 9.242], [-0.046, 11.818, 9.258], [0.016, 5.832, 9.39], [4.194, 5.866, 9.41], [6.227, 7.262, 9.309], [-6.247, 7.226, 9.335], [2.07, 7.175, 9.363], [-2.061, 7.221, 9.467], [-4.236, 4.43, 11.126], [1.831, 9.003, 11.188], [-0.256, 10.559, 11.322], [-1.989, 3.036, 11.3], [0.146, 4.578, 11.523], [2.156, 2.839, 11.47], [4.103, 4.659, 11.594], [-2.039, 8.578, 11.742], [-4.24, 5.182, 13.393], [3.92, 6.205, 13.438], [-1.862, 6.04, 13.504], [-0.225, 11.534, 13.666], [-6.47, 7.029, 13.66], [1.486, 5.048, 13.724], [5.752, 7.917, 13.713], [5.335, 4.184, 13.842], [1.488, 8.85, 13.881], [-2.289, 7.964, 14.722], [-2.273, 4.032, 14.875], [-6.222, 4.924, 14.891], [1.908, 3.008, 14.916], [3.727, 8.827, 14.884], [6.085, 6.024, 14.928], [1.997, 6.912, 14.976], [-0.482, 2.026, 15.195], [-4.624, 6.876, 15.249], [0.046, 3.919, 15.261], [-0.435, 5.918, 15.274], [0.121, 7.878, 15.306], [4.104, 6.835, 15.321], [-4.148, 8.837, 15.297], [-0.364, 9.84, 15.332], [-4.133, 4.826, 15.501], [3.602, 4.858, 15.454], [-2.672, 5.942, 16.448], [-2.62, 9.863, 16.401], [5.577, 7.918, 16.434], [-6.844, 6.881, 16.459], [1.425, 4.928, 16.481], [1.589, 8.882, 16.524], [-3.268, 7.894, 16.662], [0.836, 2.924, 16.715], [0.9, 10.84, 16.71], [0.89, 6.923, 16.757], [5.038, 5.914, 16.753], [-3.22, 3.962, 16.828], [-1.084, 7.856, 16.909], [7.341, 5.848, 16.936], [-1.047, 3.926, 16.977], [3.106, 2.91, 17.011], [-5.229, 4.915, 17.092], [3.121, 6.852, 17.084], [-0.367, 1.913, 18.045], [-0.315, 9.768, 18.059], [-0.349, 5.885, 18.068], [-4.44, 6.856, 18.08], [3.833, 8.808, 18.106], [3.852, 4.841, 18.089], [6.084, 4.855, 18.277], [1.892, 1.852, 18.312], [-2.28, 2.885, 18.311], [1.912, 9.726, 18.4], [1.902, 5.79, 18.365], [-2.248, 6.816, 18.337], [5.5, 6.81, 18.593], [1.335, 3.826, 18.611], [-2.813, 4.864, 18.64], [-6.998, 5.81, 18.614], [1.339, 7.768, 18.643], [-2.803, 8.781, 18.577], [3.332, 6.792, 19.661], [-0.846, 3.85, 19.633], [-4.999, 4.847, 19.665], [7.458, 5.818, 19.635], [-0.849, 7.793, 19.643], [3.324, 2.862, 19.643], [-1.413, 1.89, 19.899], [2.752, 4.827, 19.915], [-1.397, 5.829, 19.924], [-5.578, 6.814, 19.894], [2.755, 8.768, 19.94], [-1.41, 9.76, 19.889], [-3.308, 2.828, 20.183], [0.822, 5.769, 20.166], [-3.325, 6.769, 20.183], [0.811, 1.842, 20.148], [0.812, 9.711, 20.179], [5.007, 4.788, 20.163], [5.687, 6.741, 21.263], [1.532, 3.786, 21.259], [-2.62, 4.782, 21.271], [-6.787, 5.769, 21.259], [1.53, 7.722, 21.266], [-2.613, 8.716, 21.269], [-0.388, 0.794, 21.518], [3.773, 3.745, 21.508], [-0.389, 4.725, 21.516], [-4.536, 5.715, 21.535], [3.769, 7.679, 21.523], [-0.387, 8.659, 21.529], [-0.958, 2.765, 21.778], [3.204, 5.709, 21.791], [-0.95, 6.702, 21.789], [-5.11, 7.683, 21.783], [3.205, 9.65, 21.796], [-0.954, 10.635, 21.782], [-3.129, 2.766, 22.829], [1.024, 5.716, 22.825], [-3.129, 6.714, 22.827], [1.019, 1.79, 22.82], [1.021, 9.655, 22.825], [5.182, 4.736, 22.823], [0.457, 3.758, 23.091], [4.614, 6.705, 23.106], [0.463, 7.69, 23.1], [-3.698, 8.68, 23.096], [-3.693, 4.745, 23.104], [0.457, 11.628, 23.103], [-1.455, 4.701, 23.35], [2.687, 7.634, 23.35], [-1.45, 8.626, 23.358], [2.696, 3.706, 23.346], [-5.627, 5.681, 23.343], [6.845, 6.66, 23.346], [-0.756, 2.716, 24.433], [3.405, 5.649, 24.447], [-0.732, 6.641, 24.464], [-4.906, 7.628, 24.443], [3.394, 9.593, 24.422], [-0.745, 10.582, 24.453], [1.479, 2.667, 24.694], [5.606, 5.625, 24.692], [1.456, 6.598, 24.698], [-2.666, 7.594, 24.704], [-2.691, 3.659, 24.694], [1.453, 10.536, 24.701]]}, "structure_relaxed_in_r2scan": {"lattice_angstrom": [[8.311, 5.901, 0.0], [-8.311, 5.901, 0.0], [-0.001, -5.338, 40.986]], "species": ["Ni", "Ni", "Ni", "Ni", "Ni", "Ni", "Ni", "Ni", "Ni", "Ni", "Ni", "Ni", "B", "B", "B", "B", "B", "B", "Ni", "Ni", "Ni", "Ni", "Ni", "Ni", "B", "B", "B", "Ni", "B", "Ni", "B", "B", "Ni", "Ni", "Ni", "Ni", "Ni", "Ni", "Ni", "Ni", "Ni", "Ni", "Al", "As", "Al", "Al", "Al", "Ni", "As", "As", "As", "As", "As", "As", "As", "In", "In", "In", "In", "Al", "Al", "Al", "Al", "As", "As", "As", "As", "As", "As", "As", "As", "In", "In", "In", "In", "Al", "As", "Al", "As", "Al", "As", "Al", "As", "As", "As", "As", "As", "In", "In", "In", "In", "Al", "As", "Al", "As", "Al", "As", "Al", "As", "As", "As", "As", "As", "In", "In", "In", "In", "Al", "As", "Al", "As", "Al", "As", "Al", "As", "As", "As", "As", "As", "In", "In", "In", "In", "Al", "Al", "Al", "Al", "As", "As", "As", "As", "As", "In", "As", "In", "As", "In", "As", "In", "Al", "Ni", "As", "Al", "As", "Al", "As", "Al", "As", "Ni", "Ni", "Ni", "Ni", "Ni", "Ni", "Ni", "Ni", "Ni", "B", "Ni", "B", "B", "B", "Ni", "B", "Ni", "Ni", "Ni", "Ni", "Ni", "Ni", "Ni", "B", "B", "B", "B", "B", "B", "Ni", "Ni", "Ni", "Ni", "Ni", "Ni", "Ni", "Ni", "Ni", "Ni", "Ni", "Ni", "B", "B", "B", "B", "B", "B", "Ni", "Ni", "Ni", "Ni", "Ni", "Ni", "Ni", "Ni", "Ni", "Ni", "Ni", "Ni", "B", "B", "B", "B", "B", "B", "Ni", "Ni", "Ni", "Ni", "Ni", "Ni", "Ni", "Ni", "Ni", "Ni", "Ni", "Ni", "B", "B", "B", "B", "B", "B", "Ni", "Ni", "Ni", "Ni", "Ni", "Ni", "Ni", "Ni", "Ni", "Ni", "Ni", "Ni", "B", "B", "B", "B", "B", "B", "Ni", "Ni", "Ni", "Ni", "Ni", "Ni", "Ni", "Ni", "Ni", "Ni", "Ni", "Ni", "B", "B", "B", "B", "B", "B"], "cartesian_positions_angstrom": [[5.012, 5.064, -16.028], [0.854, 6.057, -16.04], [-3.309, 3.1, -16.019], [0.85, 9.968, -16.024], [-3.322, 7.045, -16.018], [0.822, 2.12, -16.01], [-1.353, 6.026, -15.09], [-5.523, 6.988, -15.08], [2.797, 5.03, -15.053], [-1.328, 2.118, -15.017], [-1.337, 9.94, -15.014], [2.824, 8.954, -15.004], [6.453, 6.024, -14.746], [2.219, 3.043, -14.742], [-1.876, 7.987, -14.735], [-6.061, 5.015, -14.716], [2.34, 6.996, -14.704], [-1.9, 4.068, -14.706], [4.57, 7.006, -14.464], [0.404, 7.977, -14.467], [-3.816, 9.023, -14.462], [-3.8, 5.048, -14.444], [-7.942, 6.006, -14.421], [0.356, 4.124, -14.439], [-5.168, 7.936, -13.39], [3.194, 5.918, -13.328], [-0.946, 6.936, -13.351], [-3.134, 7.054, -13.289], [-0.989, 10.877, -13.282], [5.292, 5.053, -13.259], [-5.164, 4.029, -13.276], [-1.026, 3.09, -13.239], [1.052, 9.927, -13.179], [-3.114, 3.124, -13.171], [1.12, 6.097, -13.153], [0.827, 2.137, -13.12], [2.559, 3.962, -12.89], [6.827, 6.968, -12.876], [-1.532, 5.067, -12.882], [-5.707, 5.998, -12.882], [-1.384, 8.898, -12.796], [2.921, 7.953, -12.77], [-3.69, 9.116, -11.899], [0.774, 8.023, -11.822], [-3.768, 5.073, -11.8], [0.441, 4.239, -11.788], [-7.93, 5.897, -11.752], [3.607, 5.641, -11.456], [5.036, 7.393, -11.497], [-5.978, 7.793, -11.328], [-1.974, 7.032, -11.227], [0.02, 10.73, -9.444], [-4.187, 4.557, -9.391], [4.041, 4.708, -9.344], [-0.114, 4.369, -9.353], [1.969, 8.923, -9.451], [-2.24, 2.784, -9.36], [-2.067, 9.118, -9.317], [2.078, 3.07, -8.896], [-0.027, 5.883, -7.334], [-4.085, 5.883, -7.304], [-0.016, 11.809, -7.252], [4.127, 5.938, -7.233], [2.031, 7.275, -7.357], [-2.056, 7.313, -7.344], [6.216, 7.214, -7.215], [-6.199, 7.123, -7.141], [-4.156, 4.554, -5.194], [0.0, 10.455, -5.194], [0.0, 4.554, -5.194], [4.156, 4.554, -5.194], [2.078, 8.852, -5.194], [-2.078, 8.852, -5.194], [-2.078, 2.951, -5.194], [2.078, 2.951, -5.194], [-4.156, 5.901, -3.117], [2.078, 7.249, -3.117], [8.311, 5.901, -3.117], [-2.078, 7.249, -3.117], [0.0, 5.901, -3.117], [6.233, 7.249, -3.117], [4.156, 5.901, -3.117], [-6.233, 7.249, -3.117], [-4.156, 4.554, -1.039], [0.0, 10.455, -1.039], [0.0, 4.554, -1.039], [4.156, 4.554, -1.039], [2.078, 8.852, -1.039], [-2.078, 8.852, -1.039], [-2.078, 2.951, -1.039], [2.078, 2.951, -1.039], [-4.156, 5.901, 1.039], [2.078, 7.249, 1.039], [8.311, 5.901, 1.039], [-2.078, 7.249, 1.039], [0.0, 5.901, 1.039], [6.233, 7.249, 1.039], [4.156, 5.901, 1.039], [-6.233, 7.249, 1.039], [-4.156, 4.554, 3.117], [0.0, 10.455, 3.117], [0.0, 4.554, 3.117], [4.156, 4.554, 3.117], [2.078, 8.852, 3.117], [-2.078, 8.852, 3.117], [-2.078, 2.951, 3.117], [2.078, 2.951, 3.117], [-4.156, 5.901, 5.194], [2.078, 7.249, 5.194], [8.311, 5.901, 5.194], [-2.078, 7.249, 5.194], [0.0, 5.901, 5.194], [6.233, 7.249, 5.194], [4.156, 5.901, 5.194], [-6.233, 7.249, 5.194], [-4.163, 4.535, 7.22], [-0.007, 10.417, 7.238], [-0.014, 4.553, 7.271], [4.168, 4.554, 7.297], [-2.088, 2.958, 7.256], [2.076, 2.968, 7.273], [2.076, 8.822, 7.295], [-2.082, 8.813, 7.34], [-4.154, 5.906, 9.253], [-0.047, 11.807, 9.262], [0.022, 5.82, 9.399], [4.196, 5.86, 9.418], [6.229, 7.27, 9.334], [-6.238, 7.197, 9.296], [2.069, 7.175, 9.366], [-2.065, 7.213, 9.472], [-4.231, 4.392, 11.136], [1.83, 8.976, 11.224], [-0.252, 10.547, 11.319], [-1.968, 3.028, 11.362], [0.184, 4.55, 11.515], [2.171, 2.793, 11.437], [4.091, 4.643, 11.585], [-2.064, 8.591, 11.749], [-4.262, 5.234, 13.381], [3.953, 6.152, 13.445], [-1.886, 6.029, 13.541], [-0.213, 11.54, 13.652], [-6.5, 7.056, 13.659], [1.502, 5.061, 13.753], [5.713, 7.912, 13.753], [5.347, 4.176, 13.868], [1.51, 8.861, 13.907], [-2.259, 7.973, 14.732], [-2.23, 4.028, 14.875], [-6.197, 4.956, 14.868], [1.954, 3.012, 14.949], [3.746, 8.873, 15.01], [6.126, 6.013, 14.93], [2.054, 6.928, 14.993], [-0.443, 2.053, 15.196], [-4.599, 6.901, 15.252], [0.078, 3.941, 15.288], [-0.404, 5.933, 15.283], [0.174, 7.879, 15.324], [4.153, 6.843, 15.322], [-4.118, 8.846, 15.334], [-0.344, 9.847, 15.323], [-4.101, 4.878, 15.499], [3.638, 4.864, 15.481], [-2.637, 5.947, 16.45], [-2.6, 9.857, 16.422], [5.621, 7.908, 16.443], [-6.815, 6.892, 16.468], [1.456, 4.935, 16.492], [1.605, 8.891, 16.533], [-3.238, 7.893, 16.694], [0.865, 2.933, 16.731], [0.919, 10.847, 16.72], [0.923, 6.918, 16.773], [5.068, 5.913, 16.764], [-3.197, 3.959, 16.801], [-1.061, 7.859, 16.909], [7.358, 5.844, 16.939], [-1.028, 3.935, 16.992], [3.128, 2.916, 17.031], [-5.218, 4.915, 17.089], [3.15, 6.86, 17.092], [-0.354, 1.912, 18.042], [-0.316, 9.768, 18.06], [-0.334, 5.888, 18.075], [-4.438, 6.854, 18.081], [3.854, 8.825, 18.095], [3.856, 4.85, 18.095], [6.079, 4.861, 18.291], [1.887, 1.861, 18.326], [-2.271, 2.887, 18.325], [1.896, 9.742, 18.402], [1.897, 5.814, 18.368], [-2.238, 6.816, 18.343], [5.498, 6.814, 18.596], [1.345, 3.833, 18.616], [-2.807, 4.86, 18.631], [-6.989, 5.817, 18.616], [1.345, 7.782, 18.648], [-2.799, 8.776, 18.585], [3.332, 6.788, 19.658], [-0.842, 3.844, 19.63], [-4.994, 4.84, 19.659], [7.461, 5.812, 19.631], [-0.841, 7.79, 19.642], [3.324, 2.856, 19.645], [-1.399, 1.879, 19.902], [2.77, 4.819, 19.921], [-1.385, 5.817, 19.921], [-5.555, 6.801, 19.911], [2.77, 8.759, 19.933], [-1.389, 9.748, 19.898], [-3.313, 2.83, 20.175], [0.829, 5.771, 20.166], [-3.318, 6.769, 20.174], [0.806, 1.847, 20.146], [0.815, 9.719, 20.178], [5.006, 4.788, 20.161], [5.666, 6.743, 21.255], [1.523, 3.786, 21.256], [-2.631, 4.781, 21.264], [-6.797, 5.771, 21.253], [1.518, 7.727, 21.261], [-2.629, 8.715, 21.261], [-0.416, 0.804, 21.506], [3.746, 3.754, 21.507], [-0.417, 4.737, 21.508], [-4.563, 5.726, 21.52], [3.742, 7.692, 21.516], [-0.413, 8.671, 21.518], [-0.974, 2.769, 21.776], [3.19, 5.712, 21.794], [-0.963, 6.705, 21.788], [-5.122, 7.687, 21.789], [3.188, 9.654, 21.794], [-0.969, 10.637, 21.785], [-3.152, 2.761, 22.816], [1.004, 5.706, 22.81], [-3.148, 6.701, 22.812], [0.999, 1.784, 22.8], [1.002, 9.645, 22.819], [5.161, 4.727, 22.812], [0.445, 3.741, 23.083], [4.601, 6.691, 23.099], [0.448, 7.674, 23.094], [-3.706, 8.661, 23.096], [-3.705, 4.729, 23.097], [0.444, 11.613, 23.087], [-1.484, 4.691, 23.345], [2.661, 7.629, 23.343], [-1.484, 8.62, 23.35], [2.67, 3.7, 23.346], [-5.65, 5.674, 23.334], [6.819, 6.66, 23.331], [-0.796, 2.707, 24.429], [3.357, 5.64, 24.434], [-0.786, 6.634, 24.445], [-4.949, 7.616, 24.436], [3.34, 9.59, 24.42], [-0.799, 10.576, 24.431], [1.418, 2.667, 24.67], [5.538, 5.627, 24.671], [1.385, 6.594, 24.679], [-2.733, 7.594, 24.684], [-2.754, 3.66, 24.67], [1.385, 10.542, 24.674]]}}, {"contact_face": "(110)", "contact_strains_percent": [1.1, -5.6], "area_angstrom2": 98.1, "formula": "Al28As52B56In24Ni124", "electron_barrier_eV": 0.47, "hole_barrier_eV": 0.89, "interface_energy_J_per_m2": 0.97, "rough_electron_barriers_at_the_semiconductors_upper_and_lower_faces_from_the_field_in_its_middle_eV": [0.53, 0.41], "k_mesh": [4, 2, 1], "largest_force_eV_per_angstrom": 0.047, "relaxation_settled": true, "thickest_mixed_layer_angstrom": 0.4, "contact_atoms": 180, "contact_atoms_over_3.6_angstrom_from_the_semiconductors": 112, "structure_from_the_learned_potential": {"lattice_angstrom": [[4.156, 5.901, 0.0], [-12.467, 5.901, 0.0], [-5.054, 2.046, 42.008]], "species": ["Ni", "Ni", "Ni", "Ni", "Ni", "Ni", "Ni", "B", "B", "B", "B", "B", "B", "B", "B", "B", "B", "B", "B", "B", "B", "Ni", "Ni", "Ni", "Ni", "Ni", "Ni", "Ni", "Ni", "Ni", "Ni", "Ni", "Ni", "Ni", "Ni", "Ni", "Ni", "Ni", "Ni", "Ni", "Al", "As", "Al", "As", "As", "Al", "Ni", "Ni", "Al", "As", "As", "In", "As", "As", "As", "In", "In", "In", "Al", "Al", "Al", "Al", "As", "As", "As", "As", "As", "As", "As", "As", "In", "In", "In", "In", "Al", "As", "Al", "As", "Al", "As", "Al", "As", "As", "As", "As", "As", "In", "In", "In", "In", "Al", "As", "Al", "As", "Al", "As", "Al", "As", "As", "As", "As", "As", "In", "In", "In", "In", "Al", "As", "Al", "As", "Al", "As", "Al", "As", "As", "As", "As", "As", "In", "In", "In", "In", "Al", "Al", "Al", "Al", "As", "As", "As", "As", "In", "As", "As", "As", "As", "In", "In", "In", "Al", "Al", "As", "As", "As", "Al", "Al", "As", "Ni", "Ni", "Ni", "Ni", "Ni", "Ni", "Ni", "Ni", "Ni", "Ni", "Ni", "Ni", "Ni", "Ni", "Ni", "Ni", "Ni", "Ni", "Ni", "B", "B", "B", "B", "B", "B", "B", "B", "B", "B", "B", "B", "B", "B", "Ni", "Ni", "Ni", "Ni", "Ni", "Ni", "Ni", "Ni", "Ni", "Ni", "Ni", "Ni", "Ni", "Ni", "Ni", "Ni", "Ni", "Ni", "Ni", "Ni", "Ni", "Ni", "Ni", "Ni", "Ni", "Ni", "Ni", "Ni", "B", "B", "B", "B", "B", "B", "B", "B", "B", "B", "B", "B", "B", "B", "Ni", "Ni", "Ni", "Ni", "Ni", "Ni", "Ni", "Ni", "Ni", "Ni", "Ni", "Ni", "Ni", "Ni", "Ni", "Ni", "Ni", "Ni", "Ni", "Ni", "Ni", "Ni", "Ni", "Ni", "Ni", "Ni", "Ni", "Ni", "B", "B", "B", "B", "B", "B", "B", "B", "B", "B", "B", "B", "B", "B", "Ni", "Ni", "Ni", "Ni", "Ni", "Ni", "Ni", "Ni", "Ni", "Ni", "Ni", "Ni", "Ni", "Ni", "Ni", "Ni", "Ni", "Ni", "Ni", "Ni", "Ni"], "cartesian_positions_angstrom": [[-9.204, 5.0, -15.364], [0.862, 5.822, -15.338], [-2.687, 4.189, -15.324], [-8.61, 9.206, -15.306], [-5.634, 6.673, -15.307], [0.273, 1.561, -15.282], [-2.109, 8.311, -15.279], [-4.496, 3.196, -14.766], [-3.571, 9.691, -14.793], [-7.442, 5.81, -14.788], [-1.189, 2.899, -14.735], [-10.408, 8.32, -14.724], [-7.138, 7.898, -14.731], [-0.889, 5.012, -14.736], [-6.827, 10.066, -14.717], [-0.593, 7.056, -14.731], [2.64, 6.613, -14.7], [2.358, 4.581, -14.696], [-10.704, 6.221, -14.673], [-3.827, 7.464, -14.665], [-4.116, 5.542, -14.661], [0.594, 3.689, -14.163], [-5.322, 8.782, -14.175], [-2.951, 2.04, -14.133], [-5.989, 4.569, -14.154], [-8.931, 7.08, -14.108], [-8.334, 11.281, -14.046], [-2.27, 6.244, -13.922], [-3.83, 4.265, -13.155], [-1.506, 4.065, -13.043], [-6.827, 6.629, -13.026], [-10.194, 5.074, -13.002], [-9.736, 9.346, -12.987], [-7.441, 8.996, -12.977], [1.797, 5.654, -12.946], [-3.219, 8.796, -12.963], [-0.868, 1.721, -12.925], [-0.838, 8.077, -12.915], [-11.031, 7.32, -12.844], [-4.464, 6.657, -12.817], [0.548, 3.651, -11.837], [-5.345, 8.869, -11.851], [-8.335, 11.362, -11.741], [-8.855, 7.253, -11.761], [-2.958, 1.69, -11.749], [-5.751, 4.718, -11.779], [-8.124, 5.029, -11.602], [-0.486, 5.879, -11.527], [-2.868, 5.25, -11.342], [-2.268, 7.566, -11.217], [-0.149, 4.594, -9.538], [-10.278, 8.711, -9.613], [-8.337, 10.504, -9.39], [-4.23, 4.596, -9.315], [-8.252, 4.732, -9.292], [-2.195, 2.843, -9.37], [-6.163, 9.036, -9.237], [-2.207, 8.919, -8.96], [0.05, 5.795, -7.312], [-8.287, 11.786, -7.288], [-4.175, 5.908, -7.239], [-8.324, 5.984, -7.224], [-10.414, 7.306, -7.362], [-6.224, 7.284, -7.299], [-2.079, 1.288, -7.285], [-2.027, 7.109, -7.161], [-8.311, 4.554, -5.194], [-4.156, 4.554, -5.194], [-8.311, 10.455, -5.194], [0.0, 4.554, -5.194], [-6.233, 8.852, -5.194], [-6.233, 2.951, -5.194], [2.078, 2.951, -5.194], [-2.078, 2.951, -5.194], [-8.311, 5.901, -3.117], [-6.233, 7.249, -3.117], [-4.156, 5.901, -3.117], [-2.078, 7.249, -3.117], [4.156, 5.901, -3.117], [-10.389, 7.249, -3.117], [0.0, 5.901, -3.117], [-2.078, 1.348, -3.117], [-8.311, 4.554, -1.039], [-4.156, 4.554, -1.039], [-8.311, 10.455, -1.039], [0.0, 4.554, -1.039], [-6.233, 8.852, -1.039], [-6.233, 2.951, -1.039], [2.078, 2.951, -1.039], [-2.078, 2.951, -1.039], [-8.311, 5.901, 1.039], [-6.233, 7.249, 1.039], [-4.156, 5.901, 1.039], [-2.078, 7.249, 1.039], [4.156, 5.901, 1.039], [-10.389, 7.249, 1.039], [0.0, 5.901, 1.039], [-2.078, 1.348, 1.039], [-8.311, 4.554, 3.117], [-4.156, 4.554, 3.117], [-8.311, 10.455, 3.117], [0.0, 4.554, 3.117], [-6.233, 8.852, 3.117], [-6.233, 2.951, 3.117], [2.078, 2.951, 3.117], [-2.078, 2.951, 3.117], [-8.311, 5.901, 5.194], [-6.233, 7.249, 5.194], [-4.156, 5.901, 5.194], [-2.078, 7.249, 5.194], [4.156, 5.901, 5.194], [-10.389, 7.249, 5.194], [0.0, 5.901, 5.194], [-2.078, 1.348, 5.194], [0.063, 4.544, 7.255], [-4.155, 4.563, 7.26], [-8.338, 4.508, 7.255], [-8.354, 10.457, 7.281], [-2.05, 3.0, 7.229], [-6.289, 8.846, 7.271], [-2.073, 8.854, 7.269], [-10.375, 8.778, 7.34], [0.103, 5.948, 9.269], [-4.178, 5.958, 9.282], [-8.343, 5.794, 9.343], [-8.381, 11.81, 9.343], [-2.022, 7.188, 9.321], [-6.313, 7.183, 9.333], [-2.057, 1.472, 9.368], [-10.408, 7.138, 9.454], [-2.029, 3.321, 11.223], [-8.296, 4.258, 11.314], [0.19, 4.667, 11.338], [-8.495, 10.408, 11.349], [-4.21, 4.747, 11.389], [-6.413, 8.844, 11.335], [-1.889, 8.761, 11.389], [-10.479, 8.654, 11.617], [-4.38, 5.74, 13.7], [-8.119, 4.244, 13.732], [-0.983, 7.551, 13.728], [-7.417, 7.911, 13.719], [-10.959, 6.792, 13.747], [0.28, 5.137, 13.799], [-8.683, 10.712, 13.813], [-1.608, 2.927, 13.844], [-9.495, 8.692, 14.795], [-5.323, 8.076, 14.845], [-3.061, 7.664, 14.863], [-2.092, 5.44, 14.893], [1.133, 7.105, 14.881], [-6.595, 6.02, 14.885], [-5.902, 3.77, 14.904], [0.586, 3.049, 14.918], [-6.253, 10.323, 14.925], [-8.932, 6.336, 14.923], [-0.637, 0.978, 14.938], [-3.597, 3.539, 14.98], [2.05, 4.942, 15.702], [-4.447, 5.756, 16.016], [-8.077, 4.083, 16.022], [-7.445, 8.306, 16.039], [-0.931, 7.472, 16.087], [-11.01, 6.66, 16.115], [-1.498, 3.228, 16.154], [-8.933, 9.632, 16.587], [0.299, 4.182, 16.616], [-2.687, 6.57, 16.623], [3.811, 5.697, 16.617], [-5.688, 9.168, 16.612], [0.572, 6.137, 16.638], [-6.258, 4.91, 16.636], [-5.946, 7.015, 16.643], [-2.955, 4.552, 16.666], [-9.564, 5.325, 16.653], [-2.416, 8.756, 16.66], [-9.223, 7.516, 16.668], [-3.305, 2.356, 16.701], [-0.014, 1.982, 16.724], [1.776, 2.933, 17.188], [2.336, 6.943, 17.209], [-4.182, 7.872, 17.209], [-7.754, 6.186, 17.224], [-4.76, 3.68, 17.262], [-1.18, 5.366, 17.274], [-7.185, 10.407, 17.259], [-2.628, 3.377, 18.441], [-5.598, 5.907, 18.413], [-8.568, 8.445, 18.404], [0.941, 5.074, 18.43], [-2.045, 7.604, 18.412], [-5.018, 10.125, 18.413], [0.33, 0.849, 18.428], [0.204, 7.317, 18.435], [-6.925, 3.95, 18.427], [-9.886, 6.482, 18.419], [-0.373, 3.107, 18.428], [-3.35, 5.632, 18.433], [-6.323, 8.153, 18.399], [3.165, 4.787, 18.415], [-4.777, 3.665, 19.63], [-7.741, 6.19, 19.608], [1.763, 2.821, 19.596], [-1.209, 5.348, 19.642], [-4.184, 7.879, 19.601], [-7.151, 10.407, 19.628], [-1.806, 1.134, 19.608], [-2.995, 4.503, 20.196], [-5.963, 7.035, 20.176], [-8.934, 9.557, 20.183], [0.572, 6.199, 20.198], [-2.406, 8.712, 20.186], [-9.524, 5.351, 20.18], [-0.023, 1.982, 20.178], [-3.291, 2.394, 20.208], [-6.259, 4.932, 20.202], [-9.224, 7.461, 20.19], [0.275, 4.074, 20.205], [-2.696, 6.625, 20.203], [-5.667, 9.136, 20.191], [3.83, 5.77, 20.2], [-1.51, 3.236, 20.779], [-4.475, 5.776, 20.772], [-7.446, 8.296, 20.767], [2.053, 4.925, 20.77], [-0.916, 7.459, 20.781], [-8.041, 4.083, 20.768], [-11.005, 6.618, 20.767], [-2.337, 5.486, 21.972], [-5.306, 8.014, 21.956], [-8.272, 10.542, 21.962], [1.225, 7.173, 21.97], [-5.9, 3.798, 21.968], [-8.865, 6.328, 21.96], [0.637, 2.956, 21.963], [-3.652, 3.521, 21.976], [-6.618, 6.048, 21.965], [-9.584, 8.576, 21.966], [-0.087, 5.206, 21.971], [-3.057, 7.735, 21.971], [-6.023, 10.265, 21.966], [-0.681, 0.991, 21.958], [-4.477, 5.759, 23.16], [-7.447, 8.298, 23.158], [2.054, 4.916, 23.156], [-0.916, 7.456, 23.168], [-8.04, 4.083, 23.158], [-11.005, 6.609, 23.15], [-1.508, 3.246, 23.16], [-2.696, 6.6, 23.736], [-5.667, 9.135, 23.72], [3.834, 5.748, 23.72], [-3.292, 2.402, 23.737], [-6.26, 4.91, 23.735], [-9.226, 7.444, 23.736], [0.277, 4.084, 23.731], [-2.992, 4.498, 23.758], [-5.959, 7.031, 23.736], [-8.924, 9.563, 23.745], [0.568, 6.18, 23.749], [-2.396, 8.728, 23.754], [-9.522, 5.358, 23.75], [-0.02, 1.985, 23.725], [-1.208, 5.346, 24.323], [-4.176, 7.872, 24.3], [-7.142, 10.403, 24.324], [-1.806, 1.129, 24.285], [-4.771, 3.657, 24.336], [-7.737, 6.189, 24.312], [1.765, 2.812, 24.317], [-2.037, 7.586, 25.517], [-5.001, 10.11, 25.494], [0.351, 0.852, 25.451], [-2.634, 3.367, 25.533], [-5.595, 5.902, 25.494], [-8.557, 8.44, 25.525], [0.938, 5.059, 25.522], [-3.346, 5.617, 25.519], [-6.325, 8.151, 25.498], [3.189, 4.785, 25.513], [0.204, 7.305, 25.513], [-6.91, 3.938, 25.536], [-9.87, 6.465, 25.529], [-0.386, 3.103, 25.5]]}, "structure_relaxed_in_r2scan": {"lattice_angstrom": [[4.156, 5.901, 0.0], [-12.467, 5.901, 0.0], [-5.046, 2.049, 42.035]], "species": ["Ni", "Ni", "Ni", "Ni", "Ni", "Ni", "Ni", "B", "B", "B", "B", "B", "B", "B", "B", "B", "B", "B", "B", "B", "B", "Ni", "Ni", "Ni", "Ni", "Ni", "Ni", "Ni", "Ni", "Ni", "Ni", "Ni", "Ni", "Ni", "Ni", "Ni", "Ni", "Ni", "Ni", "Ni", "Al", "As", "Al", "As", "As", "Al", "Ni", "Ni", "Al", "As", "As", "In", "As", "As", "As", "In", "In", "In", "Al", "Al", "Al", "Al", "As", "As", "As", "As", "As", "As", "As", "As", "In", "In", "In", "In", "Al", "As", "Al", "As", "Al", "As", "Al", "As", "As", "As", "As", "As", "In", "In", "In", "In", "Al", "As", "Al", "As", "Al", "As", "Al", "As", "As", "As", "As", "As", "In", "In", "In", "In", "Al", "As", "Al", "As", "Al", "As", "Al", "As", "As", "As", "As", "As", "In", "In", "In", "In", "Al", "Al", "Al", "Al", "As", "As", "As", "As", "In", "As", "As", "As", "As", "In", "In", "In", "Al", "Al", "As", "As", "As", "Al", "Al", "As", "Ni", "Ni", "Ni", "Ni", "Ni", "Ni", "Ni", "Ni", "Ni", "Ni", "Ni", "Ni", "Ni", "Ni", "Ni", "Ni", "Ni", "Ni", "Ni", "B", "B", "B", "B", "B", "B", "B", "B", "B", "B", "B", "B", "B", "B", "Ni", "Ni", "Ni", "Ni", "Ni", "Ni", "Ni", "Ni", "Ni", "Ni", "Ni", "Ni", "Ni", "Ni", "Ni", "Ni", "Ni", "Ni", "Ni", "Ni", "Ni", "Ni", "Ni", "Ni", "Ni", "Ni", "Ni", "Ni", "B", "B", "B", "B", "B", "B", "B", "B", "B", "B", "B", "B", "B", "B", "Ni", "Ni", "Ni", "Ni", "Ni", "Ni", "Ni", "Ni", "Ni", "Ni", "Ni", "Ni", "Ni", "Ni", "Ni", "Ni", "Ni", "Ni", "Ni", "Ni", "Ni", "Ni", "Ni", "Ni", "Ni", "Ni", "Ni", "Ni", "B", "B", "B", "B", "B", "B", "B", "B", "B", "B", "B", "B", "B", "B", "Ni", "Ni", "Ni", "Ni", "Ni", "Ni", "Ni", "Ni", "Ni", "Ni", "Ni", "Ni", "Ni", "Ni", "Ni", "Ni", "Ni", "Ni", "Ni", "Ni", "Ni"], "cartesian_positions_angstrom": [[-9.205, 4.996, -15.368], [0.851, 5.821, -15.336], [-2.69, 4.197, -15.331], [-8.623, 9.212, -15.318], [-5.648, 6.671, -15.326], [0.267, 1.564, -15.298], [-2.113, 8.306, -15.294], [-4.502, 3.199, -14.764], [-3.572, 9.677, -14.796], [-7.447, 5.809, -14.786], [-1.202, 2.89, -14.739], [-10.413, 8.325, -14.728], [-7.137, 7.914, -14.743], [-0.897, 5.012, -14.732], [-6.829, 10.056, -14.723], [-0.599, 7.064, -14.733], [2.635, 6.629, -14.702], [2.352, 4.585, -14.704], [-10.709, 6.216, -14.691], [-3.84, 7.479, -14.691], [-4.126, 5.542, -14.683], [0.582, 3.69, -14.166], [-5.326, 8.774, -14.168], [-2.964, 2.053, -14.132], [-5.988, 4.563, -14.171], [-8.934, 7.089, -14.116], [-8.334, 11.285, -14.05], [-2.284, 6.251, -13.928], [-3.834, 4.283, -13.16], [-1.507, 4.079, -13.033], [-6.852, 6.606, -13.02], [-10.19, 5.072, -12.998], [-9.743, 9.363, -12.987], [-7.452, 8.998, -12.987], [1.792, 5.662, -12.96], [-3.222, 8.803, -12.956], [-0.88, 1.726, -12.935], [-0.847, 8.092, -12.908], [-11.042, 7.326, -12.877], [-4.478, 6.666, -12.849], [0.553, 3.645, -11.842], [-5.362, 8.847, -11.83], [-8.326, 11.373, -11.741], [-8.885, 7.228, -11.755], [-2.955, 1.712, -11.742], [-5.774, 4.721, -11.792], [-8.157, 5.007, -11.523], [-0.478, 5.885, -11.489], [-2.882, 5.264, -11.341], [-2.263, 7.568, -11.201], [-0.139, 4.558, -9.526], [-10.248, 8.686, -9.651], [-8.334, 10.525, -9.392], [-4.214, 4.607, -9.313], [-8.216, 4.714, -9.232], [-2.196, 2.833, -9.383], [-6.155, 9.046, -9.247], [-2.16, 8.904, -8.969], [0.055, 5.798, -7.319], [-8.29, 11.8, -7.289], [-4.172, 5.919, -7.242], [-8.318, 6.004, -7.208], [-10.41, 7.316, -7.347], [-6.219, 7.296, -7.289], [-2.079, 1.3, -7.274], [-2.022, 7.113, -7.147], [-8.311, 4.554, -5.194], [-4.156, 4.554, -5.194], [-8.311, 10.455, -5.194], [0.0, 4.554, -5.194], [-6.233, 8.852, -5.194], [-6.233, 2.951, -5.194], [2.078, 2.951, -5.194], [-2.078, 2.951, -5.194], [-8.311, 5.901, -3.117], [-6.233, 7.249, -3.117], [-4.156, 5.901, -3.117], [-2.078, 7.249, -3.117], [4.156, 5.901, -3.117], [-10.389, 7.249, -3.117], [0.0, 5.901, -3.117], [-2.078, 1.348, -3.117], [-8.311, 4.554, -1.039], [-4.156, 4.554, -1.039], [-8.311, 10.455, -1.039], [0.0, 4.554, -1.039], [-6.233, 8.852, -1.039], [-6.233, 2.951, -1.039], [2.078, 2.951, -1.039], [-2.078, 2.951, -1.039], [-8.311, 5.901, 1.039], [-6.233, 7.249, 1.039], [-4.156, 5.901, 1.039], [-2.078, 7.249, 1.039], [4.156, 5.901, 1.039], [-10.389, 7.249, 1.039], [0.0, 5.901, 1.039], [-2.078, 1.348, 1.039], [-8.311, 4.554, 3.117], [-4.156, 4.554, 3.117], [-8.311, 10.455, 3.117], [0.0, 4.554, 3.117], [-6.233, 8.852, 3.117], [-6.233, 2.951, 3.117], [2.078, 2.951, 3.117], [-2.078, 2.951, 3.117], [-8.311, 5.901, 5.194], [-6.233, 7.249, 5.194], [-4.156, 5.901, 5.194], [-2.078, 7.249, 5.194], [4.156, 5.901, 5.194], [-10.389, 7.249, 5.194], [0.0, 5.901, 5.194], [-2.078, 1.348, 5.194], [0.066, 4.541, 7.245], [-4.151, 4.561, 7.249], [-8.331, 4.503, 7.246], [-8.352, 10.452, 7.27], [-2.048, 2.993, 7.246], [-6.286, 8.84, 7.285], [-2.066, 8.85, 7.277], [-10.373, 8.771, 7.348], [0.11, 5.936, 9.275], [-4.175, 5.957, 9.282], [-8.33, 5.773, 9.356], [-8.383, 11.799, 9.349], [-2.014, 7.184, 9.307], [-6.312, 7.185, 9.33], [-2.054, 1.475, 9.373], [-10.399, 7.122, 9.433], [-2.019, 3.333, 11.236], [-8.289, 4.225, 11.303], [0.214, 4.649, 11.334], [-8.502, 10.402, 11.349], [-4.211, 4.756, 11.387], [-6.423, 8.838, 11.351], [-1.869, 8.738, 11.398], [-10.46, 8.631, 11.604], [-4.376, 5.737, 13.697], [-8.112, 4.262, 13.725], [-1.018, 7.49, 13.696], [-7.405, 7.891, 13.697], [-10.953, 6.772, 13.696], [0.245, 5.145, 13.811], [-8.592, 10.691, 13.852], [-1.618, 2.909, 13.82], [-9.504, 8.7, 14.799], [-5.32, 8.076, 14.868], [-3.068, 7.66, 14.885], [-2.098, 5.433, 14.88], [1.132, 7.108, 14.877], [-6.59, 6.013, 14.888], [-5.907, 3.759, 14.909], [0.594, 3.039, 14.906], [-6.23, 10.33, 14.906], [-8.919, 6.34, 14.89], [-0.653, 0.975, 14.92], [-3.607, 3.545, 14.972], [2.049, 4.949, 15.707], [-4.451, 5.755, 16.02], [-8.078, 4.08, 16.024], [-7.453, 8.311, 16.035], [-0.925, 7.474, 16.077], [-11.01, 6.661, 16.074], [-1.498, 3.237, 16.139], [-8.939, 9.632, 16.577], [0.304, 4.171, 16.606], [-2.685, 6.572, 16.63], [3.808, 5.723, 16.604], [-5.691, 9.168, 16.615], [0.572, 6.146, 16.625], [-6.259, 4.906, 16.632], [-5.952, 7.034, 16.635], [-2.957, 4.546, 16.667], [-9.556, 5.348, 16.644], [-2.415, 8.735, 16.654], [-9.226, 7.478, 16.662], [-3.3, 2.382, 16.7], [-0.018, 1.979, 16.704], [1.778, 2.93, 17.179], [2.332, 6.948, 17.204], [-4.185, 7.873, 17.216], [-7.743, 6.177, 17.222], [-4.769, 3.688, 17.265], [-1.17, 5.365, 17.262], [-7.192, 10.42, 17.237], [-2.624, 3.378, 18.443], [-5.599, 5.91, 18.409], [-8.572, 8.449, 18.386], [0.943, 5.073, 18.422], [-2.044, 7.602, 18.412], [-5.021, 10.131, 18.41], [0.331, 0.849, 18.403], [0.207, 7.317, 18.42], [-6.924, 3.95, 18.423], [-9.888, 6.487, 18.409], [-0.368, 3.11, 18.41], [-3.348, 5.631, 18.435], [-6.324, 8.161, 18.398], [3.172, 4.79, 18.41], [-4.777, 3.664, 19.634], [-7.746, 6.193, 19.607], [1.76, 2.818, 19.592], [-1.205, 5.347, 19.636], [-4.186, 7.88, 19.608], [-7.153, 10.41, 19.622], [-1.803, 1.142, 19.6], [-2.989, 4.501, 20.203], [-5.963, 7.033, 20.182], [-8.931, 9.545, 20.182], [0.573, 6.21, 20.196], [-2.404, 8.712, 20.191], [-9.526, 5.354, 20.184], [-0.022, 1.982, 20.176], [-3.289, 2.397, 20.205], [-6.259, 4.937, 20.2], [-9.224, 7.464, 20.184], [0.272, 4.066, 20.202], [-2.694, 6.621, 20.205], [-5.667, 9.145, 20.194], [3.838, 5.786, 20.195], [-1.507, 3.236, 20.791], [-4.475, 5.775, 20.774], [-7.442, 8.297, 20.77], [2.056, 4.928, 20.752], [-0.918, 7.459, 20.783], [-8.04, 4.085, 20.768], [-11.004, 6.621, 20.77], [-2.33, 5.485, 21.978], [-5.306, 8.019, 21.967], [-8.269, 10.543, 21.958], [1.225, 7.175, 21.97], [-5.901, 3.798, 21.976], [-8.862, 6.331, 21.964], [0.64, 2.956, 21.971], [-3.653, 3.526, 21.986], [-6.616, 6.052, 21.97], [-9.583, 8.579, 21.967], [-0.082, 5.206, 21.969], [-3.06, 7.734, 21.973], [-6.023, 10.27, 21.974], [-0.684, 0.992, 21.959], [-4.476, 5.763, 23.165], [-7.45, 8.299, 23.175], [2.058, 4.918, 23.154], [-0.918, 7.454, 23.177], [-8.042, 4.083, 23.169], [-11.005, 6.61, 23.155], [-1.507, 3.246, 23.179], [-2.696, 6.598, 23.752], [-5.664, 9.139, 23.737], [3.837, 5.754, 23.731], [-3.292, 2.398, 23.75], [-6.257, 4.913, 23.749], [-9.226, 7.436, 23.741], [0.28, 4.093, 23.746], [-2.992, 4.509, 23.769], [-5.957, 7.029, 23.746], [-8.921, 9.58, 23.748], [0.569, 6.18, 23.756], [-2.398, 8.729, 23.76], [-9.521, 5.358, 23.76], [-0.021, 1.978, 23.736], [-1.207, 5.348, 24.337], [-4.176, 7.874, 24.322], [-7.14, 10.407, 24.338], [-1.806, 1.128, 24.302], [-4.771, 3.658, 24.346], [-7.736, 6.187, 24.323], [1.766, 2.814, 24.323], [-2.037, 7.589, 25.543], [-4.998, 10.118, 25.52], [0.352, 0.848, 25.476], [-2.629, 3.374, 25.548], [-5.597, 5.906, 25.51], [-8.56, 8.439, 25.533], [0.943, 5.066, 25.533], [-3.347, 5.624, 25.539], [-6.323, 8.156, 25.522], [3.188, 4.784, 25.528], [0.203, 7.312, 25.528], [-6.91, 3.944, 25.55], [-9.868, 6.471, 25.536], [-0.379, 3.103, 25.522]]}}], "notes_on_the_results": {"notes": ["the chemical potentials given are in the middle of the range that the two crystals allow; the search could add or remove atoms at those, as if from a reservoir, and the interface energy includes what that gained; had the two crystals been their only source, with pure elements left over, the same cells would give about 1.7 J/m², or less if those elements reacted in turn"]}, "run_times": ["structure search with the learned potential PET-MAD, 7 runs (238 to 284 atoms): 705 to 1,485 s each on 16 vCPUs (AMD EPYC, Intel Xeon).", "r²SCAN relaxation in our DFT code, 4 runs (256 to 284 atoms): 207 to 878 s each on 60 vCPUs (AMD EPYC, Intel Xeon).", "r²SCAN single point in our DFT code (263 atoms): 1,425 s on 60 vCPUs (Intel Xeon).", "r²SCAN single point in our DFT code, 3 runs (256 to 284 atoms): 227 to 411 s each on 60 vCPUs (AMD EPYC)."]}